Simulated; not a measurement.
{"material": "Sb in Mo at 400 K", "family": "solutes at the grain boundaries of liners, plugs and other chip metals", "design": {"metal": "Mo", "solute": "Sb", "kelvin": 400}, "subject": "A solute's segregation to high-angle grain boundaries of a metal", "method": "The DFT code: r²SCAN with PAW at 420 eV and Gaussian smearing of 0.2 eV, extrapolated to none, with spin where the host is Co, and a starting spin on solutes that may keep one. One solute lies in a crystal of 96 to 128 atoms, or at one of three high-angle boundaries in a periodic bicrystal of 80 to 112. The learned potential PET-OMat (or PET-MAD, for Ti, and for O and F in Co, Mo and W) picks up to four sites at each, and DFT relaxes them. The boundaries' widths, the harmonic vibrations and the thermal expansion come from such a potential. White and Coghlan's isotherm combines the sites. Each energy is corrected, from DFT's stress, for the strain that the cell would release if the grain could swell or the boundary widen. The boundary's stiffness is the potential's.", "check_against_measurements": {"summary": "No usable free energy of one solute was found measured in any of these metals, so the checks are on others. On fourteen pairs in Cu, Ni, Al, Pt and Nb, the change between two solutes was 0.28 eV off, against 0.46 for predicting no change, and on ten in Fe it was 0.55 against 0.35, mostly since P and S were 1.1 and 0.7 eV too strong, with nearly every large change in the right direction. The measured values were about 0.6 of ours, so the error grows with the strength. Four pairs in hcp metals were checked, which is too few for a verdict. Ca and Y in Mg (−0.37 and −0.25 eV) were near the −0.32 and −0.27 that we derived from single boundaries' profiles (Mouhib 2024, whose own value from the peak is about −0.16, and Robson 2016). Co and Cr in Zr were too strong by 1.2 and 0.5 eV, against tracer diffusion's −0.07 and 0 (Corvalán Moya 2007), and the cause is unchecked. In an as-grown Ru film, which needn't be at equilibrium, one impurity that segregates in our calculation wasn't enriched at the boundaries (Wang and co-workers). Nothing checks the deepest site or the added volume, and the clean boundaries' energies, which the reports print, failed a check against hot metals, by threefold in W and Mo.", "properties": {"free energy of segregation to the boundaries": {"bar": "unchecked", "least_change_taken_as_resolved": "0.7 eV"}}, "failed": {"a clean boundary's energy": "an error in a change of 0.60 in the logarithm, against a bar of 0.30 and 0.50 for predicting no change"}}, "limits": "Three ordered boundaries stand for a polycrystal's. The sites fill independently, so solutes neither attract nor repel one another, beyond their own images 5 to 10 Å away. Whether the solute would dissolve or precipitate isn't tested. A site is set aside if the boundary rebuilds around it and stays so without the solute. In the small cell one grain can slide about 1 Å towards a solute. Such sites are kept, and their number is rough. A solute with no preference comes out near −0.05 eV, since the sites that are counted can make several monolayers. The boundaries in Ti, hcp Co and Au include twins or other boundaries of low energy, since some that are more general rebuild in the potential. r²SCAN in the DFT code gives hcp Co a fault of −75 mJ/m², against a measured 27 (Korner 1983), and magnetises Pd, which is held nonmagnetic here. The causes are unchecked. A solute with spin starts from one state in each cell, and no lower one is sought. In test cells of non-magnetic metals, of which only Cu's had a grain boundary, other starts lowered none by more than 0.13 eV, except Co in Au (0.7 eV). At the twist boundaries of Ti and hcp Co, the k-mesh lacks some of the cell's symmetry along its long axis, which the DFT code may warn of. The effect wasn't measured.", "values": [{"property": "volume that one dissolved atom adds", "value": 3.773, "unit": "Å³"}, {"property": "free energy of segregation to the boundaries", "value": -1.124, "unit": "eV"}, {"property": "segregation energy at the deepest site that was calculated", "value": -1.368, "unit": "eV"}], "free_energy_of_segregation_eV_by_kelvin": {"400": -1.124, "500": -1.089, "600": -1.057, "700": -1.029, "800": -1.009, "900": -0.995}, "report": "Mo is bcc here, with a = 3.151 Å and a bulk modulus of 271 GPa.\nIn the grain, Sb (in place of one Mo, 14 neighbours at 2.80–3.15 Å and the next at 4.47) changes the volume by +3.77 Å³, or +24% of one Mo atom's. The learned potential PET-OMat relaxed that cell, and r²SCAN relaxed it further.\nThe energy to move one Sb from the grain to each site, without vibrations, so that a negative one attracts it. The learned potential PET-OMat picked and first relaxed these sites, and r²SCAN in the DFT code relaxed them further wherever its forces asked for that. A site's number names a place in that clean boundary, and is the same for every solute in this metal. Its count can take in other sites that are nearly alike.\n  Σ3(111) tilt, clean 2.05 J/m² at 0 K:\n    -1.24 eV, counted as 5.8 sites/nm² (in place of one Mo, 0.0 Å from site 3, 14 neighbours at 2.84–3.35 Å and the next at 4.45)\n    -0.74 eV, counted as 11.6 sites/nm² (in place of one Mo, 0.2 Å from site 2, 13 neighbours at 2.73–3.31 Å and the next at 3.76)\n    -0.55 eV, counted as 11.6 sites/nm² (in place of one Mo, 0.1 Å from site 1, with like sites only 2.45 Å apart, 11 neighbours at 2.55–3.03 Å and the next at 4.05)\n  Σ5(310) tilt, clean 1.83 J/m² at 0 K:\n    -0.89 eV, counted as 6.4 sites/nm² (in place of one Mo, 0.2 Å from site 1, 14 neighbours at 2.68–3.40 Å and the next at 4.09)\n    -0.69 eV, counted as 12.7 sites/nm² (in place of one Mo, 0.1 Å from site 2, with like sites only 2.54 Å apart, 13 neighbours at 2.62–3.43 Å and the next at 3.98)\n    -0.36 eV, counted as 12.7 sites/nm² (in place of one Mo, 0.1 Å from site 3, 13 neighbours at 2.73–3.20 Å and the next at 3.98)\n  Σ5(210) tilt, clean 2.24 J/m² at 0 K:\n    -1.37 eV, counted as 4.5 sites/nm² (in place of one Mo, 0.2 Å from site 3, 12 neighbours at 2.63–3.39 Å and the next at 3.84)\n    -1.24 eV, counted as 4.5 sites/nm² (in place of one Mo, 0.2 Å from site 4, 12 neighbours at 2.62–3.31 Å and the next at 3.87)\n    -0.81 eV, counted as 4.5 sites/nm² (in place of one Mo, 0.2 Å from site 7, 14 neighbours at 2.76–3.40 Å and the next at 4.12)\nTo the three boundaries together, at 400 K and a quarter of a monolayer, the free energy of segregation is -1.12 eV. It would be -1.19 without the vibrations and thermal expansion, which are the learned potential's, on the structures that it relaxed.", "cells": [{"cell": "clean grain", "k_mesh": [6, 6, 6], "energy_eV": -635852.1504372944, "stress_GPa": [[0.0661, 0.0, -0.0], [0.0, 0.0661, 0.0], [-0.0, 0.0, 0.0661]], "total_site_moment_bohr_magnetons": 0.0, "start_made_by": "the ideal lattice", "start_angstrom": {"symbols": ["Mo", "Mo", "Mo", "Mo", "Mo", "Mo", "Mo", "Mo", "Mo", "Mo", "Mo", "Mo", "Mo", "Mo", "Mo", "Mo", "Mo", "Mo", "Mo", "Mo", "Mo", "Mo", "Mo", "Mo", "Mo", "Mo", "Mo", "Mo", "Mo", "Mo", "Mo", "Mo", "Mo", "Mo", "Mo", "Mo", "Mo", "Mo", "Mo", "Mo", "Mo", "Mo", "Mo", "Mo", "Mo", "Mo", "Mo", "Mo", "Mo", "Mo", "Mo", "Mo", "Mo", "Mo", "Mo", "Mo", "Mo", "Mo", "Mo", "Mo", "Mo", "Mo", "Mo", "Mo", "Mo", "Mo", "Mo", "Mo", "Mo", "Mo", "Mo", "Mo", "Mo", "Mo", "Mo", "Mo", "Mo", "Mo", "Mo", "Mo", "Mo", "Mo", "Mo", "Mo", "Mo", "Mo", "Mo", "Mo", "Mo", "Mo", "Mo", "Mo", "Mo", "Mo", "Mo", "Mo", "Mo", "Mo", "Mo", "Mo", "Mo", "Mo", "Mo", "Mo", "Mo", "Mo", "Mo", "Mo", "Mo", "Mo", "Mo", "Mo", "Mo", "Mo", "Mo", "Mo", "Mo", "Mo", "Mo", "Mo", "Mo", "Mo", "Mo", "Mo", "Mo", "Mo", "Mo", "Mo"], "cell": [[12.6044, 0.0, 0.0], [0.0, 12.6044, 0.0], [0.0, 0.0, 12.6044]], "positions": [[0.0, 0.0, 0.0], [1.57555, 1.57555, 1.57555], [0.0, 0.0, 3.1511], [1.57555, 1.57555, 4.72665], [0.0, 0.0, 6.3022], [1.57555, 1.57555, 7.87775], [0.0, 0.0, 9.4533], [1.57555, 1.57555, 11.02885], [0.0, 3.1511, 0.0], [1.57555, 4.72665, 1.57555], [0.0, 3.1511, 3.1511], [1.57555, 4.72665, 4.72665], [0.0, 3.1511, 6.3022], [1.57555, 4.72665, 7.87775], [0.0, 3.1511, 9.4533], [1.57555, 4.72665, 11.02885], [0.0, 6.3022, 0.0], [1.57555, 7.87775, 1.57555], [0.0, 6.3022, 3.1511], [1.57555, 7.87775, 4.72665], [0.0, 6.3022, 6.3022], [1.57555, 7.87775, 7.87775], [0.0, 6.3022, 9.4533], [1.57555, 7.87775, 11.02885], [0.0, 9.4533, 0.0], [1.57555, 11.02885, 1.57555], [0.0, 9.4533, 3.1511], [1.57555, 11.02885, 4.72665], [0.0, 9.4533, 6.3022], [1.57555, 11.02885, 7.87775], [0.0, 9.4533, 9.4533], [1.57555, 11.02885, 11.02885], [3.1511, 0.0, 0.0], [4.72665, 1.57555, 1.57555], [3.1511, 0.0, 3.1511], [4.72665, 1.57555, 4.72665], [3.1511, 0.0, 6.3022], [4.72665, 1.57555, 7.87775], [3.1511, 0.0, 9.4533], [4.72665, 1.57555, 11.02885], [3.1511, 3.1511, 0.0], [4.72665, 4.72665, 1.57555], [3.1511, 3.1511, 3.1511], [4.72665, 4.72665, 4.72665], [3.1511, 3.1511, 6.3022], [4.72665, 4.72665, 7.87775], [3.1511, 3.1511, 9.4533], [4.72665, 4.72665, 11.02885], [3.1511, 6.3022, 0.0], [4.72665, 7.87775, 1.57555], [3.1511, 6.3022, 3.1511], [4.72665, 7.87775, 4.72665], [3.1511, 6.3022, 6.3022], [4.72665, 7.87775, 7.87775], [3.1511, 6.3022, 9.4533], [4.72665, 7.87775, 11.02885], [3.1511, 9.4533, 0.0], [4.72665, 11.02885, 1.57555], [3.1511, 9.4533, 3.1511], [4.72665, 11.02885, 4.72665], [3.1511, 9.4533, 6.3022], [4.72665, 11.02885, 7.87775], [3.1511, 9.4533, 9.4533], [4.72665, 11.02885, 11.02885], [6.3022, 0.0, 0.0], [7.87775, 1.57555, 1.57555], [6.3022, 0.0, 3.1511], [7.87775, 1.57555, 4.72665], [6.3022, 0.0, 6.3022], [7.87775, 1.57555, 7.87775], [6.3022, 0.0, 9.4533], [7.87775, 1.57555, 11.02885], [6.3022, 3.1511, 0.0], [7.87775, 4.72665, 1.57555], [6.3022, 3.1511, 3.1511], [7.87775, 4.72665, 4.72665], [6.3022, 3.1511, 6.3022], [7.87775, 4.72665, 7.87775], [6.3022, 3.1511, 9.4533], [7.87775, 4.72665, 11.02885], [6.3022, 6.3022, 0.0], [7.87775, 7.87775, 1.57555], [6.3022, 6.3022, 3.1511], [7.87775, 7.87775, 4.72665], [6.3022, 6.3022, 6.3022], [7.87775, 7.87775, 7.87775], [6.3022, 6.3022, 9.4533], [7.87775, 7.87775, 11.02885], [6.3022, 9.4533, 0.0], [7.87775, 11.02885, 1.57555], [6.3022, 9.4533, 3.1511], [7.87775, 11.02885, 4.72665], [6.3022, 9.4533, 6.3022], [7.87775, 11.02885, 7.87775], [6.3022, 9.4533, 9.4533], [7.87775, 11.02885, 11.02885], [9.4533, 0.0, 0.0], [11.02885, 1.57555, 1.57555], [9.4533, 0.0, 3.1511], [11.02885, 1.57555, 4.72665], [9.4533, 0.0, 6.3022], [11.02885, 1.57555, 7.87775], [9.4533, 0.0, 9.4533], [11.02885, 1.57555, 11.02885], [9.4533, 3.1511, 0.0], [11.02885, 4.72665, 1.57555], [9.4533, 3.1511, 3.1511], [11.02885, 4.72665, 4.72665], [9.4533, 3.1511, 6.3022], [11.02885, 4.72665, 7.87775], [9.4533, 3.1511, 9.4533], [11.02885, 4.72665, 11.02885], [9.4533, 6.3022, 0.0], [11.02885, 7.87775, 1.57555], [9.4533, 6.3022, 3.1511], [11.02885, 7.87775, 4.72665], [9.4533, 6.3022, 6.3022], [11.02885, 7.87775, 7.87775], [9.4533, 6.3022, 9.4533], [11.02885, 7.87775, 11.02885], [9.4533, 9.4533, 0.0], [11.02885, 11.02885, 1.57555], [9.4533, 9.4533, 3.1511], [11.02885, 11.02885, 4.72665], [9.4533, 9.4533, 6.3022], [11.02885, 11.02885, 7.87775], [9.4533, 9.4533, 9.4533], [11.02885, 11.02885, 11.02885]]}, "relaxed_by_dft_angstrom": {"symbols": ["Mo", "Mo", "Mo", "Mo", "Mo", "Mo", "Mo", "Mo", "Mo", "Mo", "Mo", "Mo", "Mo", "Mo", "Mo", "Mo", "Mo", "Mo", "Mo", "Mo", "Mo", "Mo", "Mo", "Mo", "Mo", "Mo", "Mo", "Mo", "Mo", "Mo", "Mo", "Mo", "Mo", "Mo", "Mo", "Mo", "Mo", "Mo", "Mo", "Mo", "Mo", "Mo", "Mo", "Mo", "Mo", "Mo", "Mo", "Mo", "Mo", "Mo", "Mo", "Mo", "Mo", "Mo", "Mo", "Mo", "Mo", "Mo", "Mo", "Mo", "Mo", "Mo", "Mo", "Mo", "Mo", "Mo", "Mo", "Mo", "Mo", "Mo", "Mo", "Mo", "Mo", "Mo", "Mo", "Mo", "Mo", "Mo", "Mo", "Mo", "Mo", "Mo", "Mo", "Mo", "Mo", "Mo", "Mo", "Mo", "Mo", "Mo", "Mo", "Mo", "Mo", "Mo", "Mo", "Mo", "Mo", "Mo", "Mo", "Mo", "Mo", "Mo", "Mo", "Mo", "Mo", "Mo", "Mo", "Mo", "Mo", "Mo", "Mo", "Mo", "Mo", "Mo", "Mo", "Mo", "Mo", "Mo", "Mo", "Mo", "Mo", "Mo", "Mo", "Mo", "Mo", "Mo", "Mo", "Mo"], "cell": [[12.6044, 0.0, 0.0], [0.0, 12.6044, 0.0], [0.0, 0.0, 12.6044]], "positions": [[0.0, 0.0, 0.0], [1.57555, 1.57555, 1.57555], [0.0, 0.0, 3.1511], [1.57555, 1.57555, 4.72665], [0.0, 0.0, 6.3022], [1.57555, 1.57555, 7.87775], [0.0, 0.0, 9.4533], [1.57555, 1.57555, 11.02885], [0.0, 3.1511, 0.0], [1.57555, 4.72665, 1.57555], [0.0, 3.1511, 3.1511], [1.57555, 4.72665, 4.72665], [0.0, 3.1511, 6.3022], [1.57555, 4.72665, 7.87775], [0.0, 3.1511, 9.4533], [1.57555, 4.72665, 11.02885], [0.0, 6.3022, 0.0], [1.57555, 7.87775, 1.57555], [0.0, 6.3022, 3.1511], [1.57555, 7.87775, 4.72665], [0.0, 6.3022, 6.3022], [1.57555, 7.87775, 7.87775], [0.0, 6.3022, 9.4533], [1.57555, 7.87775, 11.02885], [0.0, 9.4533, 0.0], [1.57555, 11.02885, 1.57555], [0.0, 9.4533, 3.1511], [1.57555, 11.02885, 4.72665], [0.0, 9.4533, 6.3022], [1.57555, 11.02885, 7.87775], [0.0, 9.4533, 9.4533], [1.57555, 11.02885, 11.02885], [3.1511, 0.0, 0.0], [4.72665, 1.57555, 1.57555], [3.1511, 0.0, 3.1511], [4.72665, 1.57555, 4.72665], [3.1511, 0.0, 6.3022], [4.72665, 1.57555, 7.87775], [3.1511, 0.0, 9.4533], [4.72665, 1.57555, 11.02885], [3.1511, 3.1511, 0.0], [4.72665, 4.72665, 1.57555], [3.1511, 3.1511, 3.1511], [4.72665, 4.72665, 4.72665], [3.1511, 3.1511, 6.3022], [4.72665, 4.72665, 7.87775], [3.1511, 3.1511, 9.4533], [4.72665, 4.72665, 11.02885], [3.1511, 6.3022, 0.0], [4.72665, 7.87775, 1.57555], [3.1511, 6.3022, 3.1511], [4.72665, 7.87775, 4.72665], [3.1511, 6.3022, 6.3022], [4.72665, 7.87775, 7.87775], [3.1511, 6.3022, 9.4533], [4.72665, 7.87775, 11.02885], [3.1511, 9.4533, 0.0], [4.72665, 11.02885, 1.57555], [3.1511, 9.4533, 3.1511], [4.72665, 11.02885, 4.72665], [3.1511, 9.4533, 6.3022], [4.72665, 11.02885, 7.87775], [3.1511, 9.4533, 9.4533], [4.72665, 11.02885, 11.02885], [6.3022, 0.0, 0.0], [7.87775, 1.57555, 1.57555], [6.3022, 0.0, 3.1511], [7.87775, 1.57555, 4.72665], [6.3022, 0.0, 6.3022], [7.87775, 1.57555, 7.87775], [6.3022, 0.0, 9.4533], [7.87775, 1.57555, 11.02885], [6.3022, 3.1511, 0.0], [7.87775, 4.72665, 1.57555], [6.3022, 3.1511, 3.1511], [7.87775, 4.72665, 4.72665], [6.3022, 3.1511, 6.3022], [7.87775, 4.72665, 7.87775], [6.3022, 3.1511, 9.4533], [7.87775, 4.72665, 11.02885], [6.3022, 6.3022, 0.0], [7.87775, 7.87775, 1.57555], [6.3022, 6.3022, 3.1511], [7.87775, 7.87775, 4.72665], [6.3022, 6.3022, 6.3022], [7.87775, 7.87775, 7.87775], [6.3022, 6.3022, 9.4533], [7.87775, 7.87775, 11.02885], [6.3022, 9.4533, 0.0], [7.87775, 11.02885, 1.57555], [6.3022, 9.4533, 3.1511], [7.87775, 11.02885, 4.72665], [6.3022, 9.4533, 6.3022], [7.87775, 11.02885, 7.87775], [6.3022, 9.4533, 9.4533], [7.87775, 11.02885, 11.02885], [9.4533, 0.0, 0.0], [11.02885, 1.57555, 1.57555], [9.4533, 0.0, 3.1511], [11.02885, 1.57555, 4.72665], [9.4533, 0.0, 6.3022], [11.02885, 1.57555, 7.87775], [9.4533, 0.0, 9.4533], [11.02885, 1.57555, 11.02885], [9.4533, 3.1511, 0.0], [11.02885, 4.72665, 1.57555], [9.4533, 3.1511, 3.1511], [11.02885, 4.72665, 4.72665], [9.4533, 3.1511, 6.3022], [11.02885, 4.72665, 7.87775], [9.4533, 3.1511, 9.4533], [11.02885, 4.72665, 11.02885], [9.4533, 6.3022, 0.0], [11.02885, 7.87775, 1.57555], [9.4533, 6.3022, 3.1511], [11.02885, 7.87775, 4.72665], [9.4533, 6.3022, 6.3022], [11.02885, 7.87775, 7.87775], [9.4533, 6.3022, 9.4533], [11.02885, 7.87775, 11.02885], [9.4533, 9.4533, 0.0], [11.02885, 11.02885, 1.57555], [9.4533, 9.4533, 3.1511], [11.02885, 11.02885, 4.72665], [9.4533, 9.4533, 6.3022], [11.02885, 11.02885, 7.87775], [9.4533, 9.4533, 9.4533], [11.02885, 11.02885, 11.02885]]}}, {"cell": "grain with one Sb", "site": "in place of one Mo, 14 neighbours at 2.80–3.15 Å and the next at 4.47", "energy_from_the_grain_eV": 0.0, "k_mesh": [6, 6, 6], "energy_eV": -637382.9535167181, "stress_GPa": [[-0.4442, -0.0, -0.0], [-0.0, -0.4442, -0.0], [-0.0, -0.0, -0.4442]], "total_site_moment_bohr_magnetons": 0.0, "start_made_by": "relaxation in the learned potential PET-OMat", "start_angstrom": {"symbols": ["Sb", "Mo", "Mo", "Mo", "Mo", "Mo", "Mo", "Mo", "Mo", "Mo", "Mo", "Mo", "Mo", "Mo", "Mo", "Mo", "Mo", "Mo", "Mo", "Mo", "Mo", "Mo", "Mo", "Mo", "Mo", "Mo", "Mo", "Mo", "Mo", "Mo", "Mo", "Mo", "Mo", "Mo", "Mo", "Mo", "Mo", "Mo", "Mo", "Mo", "Mo", "Mo", "Mo", "Mo", "Mo", "Mo", "Mo", "Mo", "Mo", "Mo", "Mo", "Mo", "Mo", "Mo", "Mo", "Mo", "Mo", "Mo", "Mo", "Mo", "Mo", "Mo", "Mo", "Mo", "Mo", "Mo", "Mo", "Mo", "Mo", "Mo", "Mo", "Mo", "Mo", "Mo", "Mo", "Mo", "Mo", "Mo", "Mo", "Mo", "Mo", "Mo", "Mo", "Mo", "Mo", "Mo", "Mo", "Mo", "Mo", "Mo", "Mo", "Mo", "Mo", "Mo", "Mo", "Mo", "Mo", "Mo", "Mo", "Mo", "Mo", "Mo", "Mo", "Mo", "Mo", "Mo", "Mo", "Mo", "Mo", "Mo", "Mo", "Mo", "Mo", "Mo", "Mo", "Mo", "Mo", "Mo", "Mo", "Mo", "Mo", "Mo", "Mo", "Mo", "Mo", "Mo", "Mo", "Mo"], "cell": [[12.6044, 0.0, 0.0], [0.0, 12.6044, 0.0], [0.0, 0.0, 12.6044]], "positions": [[0.000457, 0.001355, 0.004553], [1.610254, 1.611152, 1.614349], [0.000457, 0.001355, 3.158869], [1.577594, 1.578492, 4.739299], [0.000457, 0.001355, 6.306753], [1.577594, 1.578492, 7.874206], [0.000457, 0.001355, 9.454637], [1.610254, 1.611152, 10.999156], [0.000457, 3.155671, 0.004553], [1.577594, 4.736102, 1.581689], [0.000457, 3.158682, 3.161879], [1.576618, 4.728854, 4.732052], [0.000457, 3.151818, 6.306753], [1.576618, 4.728854, 7.881454], [0.000457, 3.158682, 9.451627], [1.577594, 4.736102, 11.031816], [0.000457, 6.303555, 0.004553], [1.577594, 7.871009, 1.581689], [0.000457, 6.303555, 3.155016], [1.576618, 7.878256, 4.732052], [0.000457, 6.303555, 6.306753], [1.576618, 7.878256, 7.881454], [0.000457, 6.303555, 9.45849], [1.577594, 7.871009, 11.031816], [0.000457, 9.451439, 0.004553], [1.610254, 10.995959, 1.614349], [0.000457, 9.448429, 3.161879], [1.577594, 11.028619, 4.739299], [0.000457, 9.455293, 6.306753], [1.577594, 11.028619, 7.874206], [0.000457, 9.448429, 9.451627], [1.610254, 10.995959, 10.999156], [3.154773, 0.001355, 0.004553], [4.735204, 1.578492, 1.581689], [3.157783, 0.001355, 3.161879], [4.727956, 1.577516, 4.732052], [3.15092, 0.001355, 6.306753], [4.727956, 1.577516, 7.881454], [3.157783, 0.001355, 9.451627], [4.735204, 1.578492, 11.031816], [3.157783, 3.158682, 0.004553], [4.727956, 4.728854, 1.580714], [3.154028, 3.154926, 3.158124], [4.730189, 4.731087, 4.734285], [3.151367, 3.152265, 6.306753], [4.730189, 4.731087, 7.879221], [3.154028, 3.154926, 9.455382], [4.727956, 4.728854, 11.032792], [3.15092, 6.303555, 0.004553], [4.727956, 7.878256, 1.580714], [3.151367, 6.303555, 3.155463], [4.730189, 7.876024, 4.734285], [3.153156, 6.303555, 6.306753], [4.730189, 7.876024, 7.879221], [3.151367, 6.303555, 9.458043], [4.727956, 7.878256, 11.032792], [3.157783, 9.448429, 0.004553], [4.735204, 11.028619, 1.581689], [3.154028, 9.452184, 3.158124], [4.727956, 11.029595, 4.732052], [3.151367, 9.454845, 6.306753], [4.727956, 11.029595, 7.881454], [3.154028, 9.452184, 9.455382], [4.735204, 11.028619, 11.031816], [6.302657, 0.001355, 0.004553], [7.870111, 1.578492, 1.581689], [6.302657, 0.001355, 3.155016], [7.877358, 1.577516, 4.732052], [6.302657, 0.001355, 6.306753], [7.877358, 1.577516, 7.881454], [6.302657, 0.001355, 9.45849], [7.870111, 1.578492, 11.031816], [6.302657, 3.151818, 0.004553], [7.877358, 4.728854, 1.580714], [6.302657, 3.152265, 3.155463], [7.875125, 4.731087, 4.734285], [6.302657, 3.154054, 6.306753], [7.875125, 4.731087, 7.879221], [6.302657, 3.152265, 9.458043], [7.877358, 4.728854, 11.032792], [6.302657, 6.303555, 0.004553], [7.877358, 7.878256, 1.580714], [6.302657, 6.303555, 3.157252], [7.875125, 7.876024, 4.734285], [6.302657, 6.303555, 6.306753], [7.875125, 7.876024, 7.879221], [6.302657, 6.303555, 9.456254], [7.877358, 7.878256, 11.032792], [6.302657, 9.455293, 0.004553], [7.870111, 11.028619, 1.581689], [6.302657, 9.454845, 3.155463], [7.877358, 11.029595, 4.732052], [6.302657, 9.453056, 6.306753], [7.877358, 11.029595, 7.881454], [6.302657, 9.454845, 9.458043], [7.870111, 11.028619, 11.031816], [9.450541, 0.001355, 0.004553], [10.995061, 1.611152, 1.614349], [9.447531, 0.001355, 3.161879], [11.027721, 1.578492, 4.739299], [9.454394, 0.001355, 6.306753], [11.027721, 1.578492, 7.874206], [9.447531, 0.001355, 9.451627], [10.995061, 1.611152, 10.999156], [9.447531, 3.158682, 0.004553], [11.027721, 4.736102, 1.581689], [9.451286, 3.154926, 3.158124], [11.028696, 4.728854, 4.732052], [9.453947, 3.152265, 6.306753], [11.028696, 4.728854, 7.881454], [9.451286, 3.154926, 9.455382], [11.027721, 4.736102, 11.031816], [9.454394, 6.303555, 0.004553], [11.027721, 7.871009, 1.581689], [9.453947, 6.303555, 3.155463], [11.028696, 7.878256, 4.732052], [9.452158, 6.303555, 6.306753], [11.028696, 7.878256, 7.881454], [9.453947, 6.303555, 9.458043], [11.027721, 7.871009, 11.031816], [9.447531, 9.448429, 0.004553], [10.995061, 10.995959, 1.614349], [9.451286, 9.452184, 3.158124], [11.027721, 11.028619, 4.739299], [9.453947, 9.454845, 6.306753], [11.027721, 11.028619, 7.874206], [9.451286, 9.452184, 9.455382], [10.995061, 10.995959, 10.999156]]}, "relaxed_by_dft_angstrom": {"symbols": ["Sb", "Mo", "Mo", "Mo", "Mo", "Mo", "Mo", "Mo", "Mo", "Mo", "Mo", "Mo", "Mo", "Mo", "Mo", "Mo", "Mo", "Mo", "Mo", "Mo", "Mo", "Mo", "Mo", "Mo", "Mo", "Mo", "Mo", "Mo", "Mo", "Mo", "Mo", "Mo", "Mo", "Mo", "Mo", "Mo", "Mo", "Mo", "Mo", "Mo", "Mo", "Mo", "Mo", "Mo", "Mo", "Mo", "Mo", "Mo", "Mo", "Mo", "Mo", "Mo", "Mo", "Mo", "Mo", "Mo", "Mo", "Mo", "Mo", "Mo", "Mo", "Mo", "Mo", "Mo", "Mo", "Mo", "Mo", "Mo", "Mo", "Mo", "Mo", "Mo", "Mo", "Mo", "Mo", "Mo", "Mo", "Mo", "Mo", "Mo", "Mo", "Mo", "Mo", "Mo", "Mo", "Mo", "Mo", "Mo", "Mo", "Mo", "Mo", "Mo", "Mo", "Mo", "Mo", "Mo", "Mo", "Mo", "Mo", "Mo", "Mo", "Mo", "Mo", "Mo", "Mo", "Mo", "Mo", "Mo", "Mo", "Mo", "Mo", "Mo", "Mo", "Mo", "Mo", "Mo", "Mo", "Mo", "Mo", "Mo", "Mo", "Mo", "Mo", "Mo", "Mo", "Mo", "Mo", "Mo"], "cell": [[12.6044, 0.0, 0.0], [0.0, 12.6044, 0.0], [0.0, 0.0, 12.6044]], "positions": [[0.000457, 0.001355, 0.004553], [1.61529, 1.616188, 1.619386], [0.000457, 0.001355, 3.152591], [1.576137, 1.577035, 4.738667], [0.000457, 0.001355, 6.306753], [1.576137, 1.577035, 7.874838], [0.000457, 0.001355, 9.460915], [1.61529, 1.616188, 10.99412], [0.000457, 3.149393, 0.004553], [1.576137, 4.73547, 1.580233], [0.000457, 3.164183, 3.167381], [1.577118, 4.727153, 4.730351], [0.000457, 3.152042, 6.306753], [1.577118, 4.727153, 7.883155], [0.000457, 3.164183, 9.446125], [1.576137, 4.73547, 11.033273], [0.000457, 6.303555, 0.004553], [1.576137, 7.871641, 1.580233], [0.000457, 6.303555, 3.15524], [1.577118, 7.879957, 4.730351], [0.000457, 6.303555, 6.306753], [1.577118, 7.879957, 7.883155], [0.000457, 6.303555, 9.458266], [1.576137, 7.871641, 11.033273], [0.000457, 9.457717, 0.004553], [1.61529, 10.990922, 1.619386], [0.000457, 9.442927, 3.167381], [1.576137, 11.030075, 4.738667], [0.000457, 9.455068, 6.306753], [1.576137, 11.030075, 7.874838], [0.000457, 9.442927, 9.446125], [1.61529, 10.990922, 10.99412], [3.148495, 0.001355, 0.004553], [4.734572, 1.577035, 1.580233], [3.163285, 0.001355, 3.167381], [4.726255, 1.578016, 4.730351], [3.151144, 0.001355, 6.306753], [4.726255, 1.578016, 7.883155], [3.163285, 0.001355, 9.446125], [4.734572, 1.577035, 11.033273], [3.163285, 3.164183, 0.004553], [4.726255, 4.727153, 1.581214], [3.15391, 3.154809, 3.158006], [4.729347, 4.730245, 4.733443], [3.150399, 3.151297, 6.306753], [4.729347, 4.730245, 7.880063], [3.15391, 3.154809, 9.4555], [4.726255, 4.727153, 11.032292], [3.151144, 6.303555, 0.004553], [4.726255, 7.879957, 1.581214], [3.150399, 6.303555, 3.154495], [4.729347, 7.876865, 4.733443], [3.156819, 6.303555, 6.306753], [4.729347, 7.876865, 7.880063], [3.150399, 6.303555, 9.459011], [4.726255, 7.879957, 11.032292], [3.163285, 9.442927, 0.004553], [4.734572, 11.030075, 1.580233], [3.15391, 9.452302, 3.158006], [4.726255, 11.029094, 4.730351], [3.150399, 9.455813, 6.306753], [4.726255, 11.029094, 7.883155], [3.15391, 9.452302, 9.4555], [4.734572, 11.030075, 11.033273], [6.302657, 0.001355, 0.004553], [7.870743, 1.577035, 1.580233], [6.302657, 0.001355, 3.15524], [7.879059, 1.578016, 4.730351], [6.302657, 0.001355, 6.306753], [7.879059, 1.578016, 7.883155], [6.302657, 0.001355, 9.458266], [7.870743, 1.577035, 11.033273], [6.302657, 3.152042, 0.004553], [7.879059, 4.727153, 1.581214], [6.302657, 3.151297, 3.154495], [7.875967, 4.730245, 4.733443], [6.302657, 3.157717, 6.306753], [7.875967, 4.730245, 7.880063], [6.302657, 3.151297, 9.459011], [7.879059, 4.727153, 11.032292], [6.302657, 6.303555, 0.004553], [7.879059, 7.879957, 1.581214], [6.302657, 6.303555, 3.160915], [7.875967, 7.876865, 4.733443], [6.302657, 6.303555, 6.306753], [7.875967, 7.876865, 7.880063], [6.302657, 6.303555, 9.452591], [7.879059, 7.879957, 11.032292], [6.302657, 9.455068, 0.004553], [7.870743, 11.030075, 1.580233], [6.302657, 9.455813, 3.154495], [7.879059, 11.029094, 4.730351], [6.302657, 9.449393, 6.306753], [7.879059, 11.029094, 7.883155], [6.302657, 9.455813, 9.459011], [7.870743, 11.030075, 11.033273], [9.456819, 0.001355, 0.004553], [10.990024, 1.616188, 1.619386], [9.442029, 0.001355, 3.167381], [11.029177, 1.577035, 4.738667], [9.45417, 0.001355, 6.306753], [11.029177, 1.577035, 7.874838], [9.442029, 0.001355, 9.446125], [10.990024, 1.616188, 10.99412], [9.442029, 3.164183, 0.004553], [11.029177, 4.73547, 1.580233], [9.451404, 3.154809, 3.158006], [11.028196, 4.727153, 4.730351], [9.454915, 3.151297, 6.306753], [11.028196, 4.727153, 7.883155], [9.451404, 3.154809, 9.4555], [11.029177, 4.73547, 11.033273], [9.45417, 6.303555, 0.004553], [11.029177, 7.871641, 1.580233], [9.454915, 6.303555, 3.154495], [11.028196, 7.879957, 4.730351], [9.448495, 6.303555, 6.306753], [11.028196, 7.879957, 7.883155], [9.454915, 6.303555, 9.459011], [11.029177, 7.871641, 11.033273], [9.442029, 9.442927, 0.004553], [10.990024, 10.990922, 1.619386], [9.451404, 9.452302, 3.158006], [11.029177, 11.030075, 4.738667], [9.454915, 9.455813, 6.306753], [11.029177, 11.030075, 7.874838], [9.451404, 9.452302, 9.4555], [10.990024, 10.990922, 10.99412]]}}, {"cell": "clean Σ3(111) tilt boundary", "k_mesh": [5, 5, 2], "energy_eV": -476871.49597638065, "stress_GPa": [[2.1327, -0.0106, -0.0031], [-0.0106, 2.119, -0.0477], [-0.0031, -0.0477, 0.9486]], "total_site_moment_bohr_magnetons": 0.0, "start_made_by": "relaxation in the learned potential PET-OMat", "start_angstrom": {"symbols": ["Mo", "Mo", "Mo", "Mo", "Mo", "Mo", "Mo", "Mo", "Mo", "Mo", "Mo", "Mo", "Mo", "Mo", "Mo", "Mo", "Mo", "Mo", "Mo", "Mo", "Mo", "Mo", "Mo", "Mo", "Mo", "Mo", "Mo", "Mo", "Mo", "Mo", "Mo", "Mo", "Mo", "Mo", "Mo", "Mo", "Mo", "Mo", "Mo", "Mo", "Mo", "Mo", "Mo", "Mo", "Mo", "Mo", "Mo", "Mo", "Mo", "Mo", "Mo", "Mo", "Mo", "Mo", "Mo", "Mo", "Mo", "Mo", "Mo", "Mo", "Mo", "Mo", "Mo", "Mo", "Mo", "Mo", "Mo", "Mo", "Mo", "Mo", "Mo", "Mo", "Mo", "Mo", "Mo", "Mo", "Mo", "Mo", "Mo", "Mo", "Mo", "Mo", "Mo", "Mo", "Mo", "Mo", "Mo", "Mo", "Mo", "Mo", "Mo", "Mo", "Mo", "Mo", "Mo", "Mo"], "cell": [[8.912657, 0.0, 0.0], [4.456328, 7.718587, 0.0], [-1.931076, 0.771859, 22.430559]], "positions": [[-0.902626, 1.562331, 17.290466], [1.399694, 2.72393, 18.512611], [3.628939, 4.012371, 19.229863], [-0.82497, 1.433999, 20.139424], [1.400977, 2.724007, 21.103054], [3.631038, 4.007791, 21.969558], [1.105023, 0.664023, 0.485486], [3.335085, 1.947806, 1.35199], [5.561031, 3.237814, 2.315621], [1.107122, 0.659443, 3.225182], [3.336367, 1.947883, 3.942433], [5.638687, 3.109482, 5.164578], [1.254547, 2.976905, 16.066221], [5.712955, 8.122096, 15.34456], [3.481143, 1.694458, 14.435229], [1.254851, 2.977047, 13.47698], [5.709964, 8.125701, 12.613772], [3.482292, 1.692371, 11.679407], [1.25377, 2.979443, 10.775637], [1.254262, 0.405406, 9.841272], [3.48121, 1.694767, 8.978065], [1.254918, 2.977355, 8.019815], [1.25127, 0.409011, 7.110484], [3.481514, 1.694908, 6.388823], [1.325538, 5.421625, 17.290466], [3.627858, 6.583223, 18.512611], [5.857103, 7.871664, 19.229863], [1.403195, 5.293293, 20.139424], [3.629141, 6.5833, 21.103054], [5.859202, 7.867084, 21.969558], [3.333187, 4.523316, 0.485486], [5.563249, 5.8071, 1.35199], [7.789195, 7.097108, 2.315621], [3.335286, 4.518736, 3.225182], [5.564531, 5.807177, 3.942433], [7.866851, 6.968776, 5.164578], [3.482712, 6.836199, 16.066221], [3.484791, 4.262803, 15.34456], [5.709307, 5.553752, 14.435229], [3.483015, 6.83634, 13.47698], [3.4818, 4.266408, 12.613772], [5.710456, 5.551664, 11.679407], [3.481934, 6.838736, 10.775637], [3.482426, 4.264699, 9.841272], [5.709375, 5.55406, 8.978065], [3.483082, 6.836649, 8.019815], [3.479435, 4.268304, 7.110484], [5.709678, 5.554202, 6.388823], [3.553702, 1.562331, 17.290466], [5.856023, 2.72393, 18.512611], [8.085267, 4.012371, 19.229863], [3.631359, 1.433999, 20.139424], [5.857305, 2.724007, 21.103054], [8.087367, 4.007791, 21.969558], [5.561351, 0.664023, 0.485486], [7.791413, 1.947806, 1.35199], [10.017359, 3.237814, 2.315621], [5.56345, 0.659443, 3.225182], [7.792695, 1.947883, 3.942433], [10.095016, 3.109482, 5.164578], [5.710876, 2.976905, 16.066221], [10.169283, 8.122096, 15.34456], [7.937472, 1.694458, 14.435229], [5.711179, 2.977047, 13.47698], [10.166292, 8.125701, 12.613772], [7.93862, 1.692371, 11.679407], [5.710098, 2.979443, 10.775637], [5.71059, 0.405406, 9.841272], [7.937539, 1.694767, 8.978065], [5.711246, 2.977355, 8.019815], [5.707599, 0.409011, 7.110484], [7.937842, 1.694908, 6.388823], [5.781867, 5.421625, 17.290466], [8.084187, 6.583223, 18.512611], [10.313432, 7.871664, 19.229863], [5.859523, 5.293293, 20.139424], [8.085469, 6.5833, 21.103054], [10.315531, 7.867084, 21.969558], [7.789516, 4.523316, 0.485486], [10.019577, 5.8071, 1.35199], [12.245523, 7.097108, 2.315621], [7.791615, 4.518736, 3.225182], [10.020859, 5.807177, 3.942433], [12.32318, 6.968776, 5.164578], [7.93904, 6.836199, 16.066221], [7.941119, 4.262803, 15.34456], [10.165636, 5.553752, 14.435229], [7.939343, 6.83634, 13.47698], [7.938128, 4.266408, 12.613772], [10.166784, 5.551664, 11.679407], [7.938262, 6.838736, 10.775637], [7.938754, 4.264699, 9.841272], [10.165703, 5.55406, 8.978065], [7.93941, 6.836649, 8.019815], [7.935763, 4.268304, 7.110484], [10.166006, 5.554202, 6.388823]]}, "relaxed_by_dft_angstrom": {"symbols": ["Mo", "Mo", "Mo", "Mo", "Mo", "Mo", "Mo", "Mo", "Mo", "Mo", "Mo", "Mo", "Mo", "Mo", "Mo", "Mo", "Mo", "Mo", "Mo", "Mo", "Mo", "Mo", "Mo", "Mo", "Mo", "Mo", "Mo", "Mo", "Mo", "Mo", "Mo", "Mo", "Mo", "Mo", "Mo", "Mo", "Mo", "Mo", "Mo", "Mo", "Mo", "Mo", "Mo", "Mo", "Mo", "Mo", "Mo", "Mo", "Mo", "Mo", "Mo", "Mo", "Mo", "Mo", "Mo", "Mo", "Mo", "Mo", "Mo", "Mo", "Mo", "Mo", "Mo", "Mo", "Mo", "Mo", "Mo", "Mo", "Mo", "Mo", "Mo", "Mo", "Mo", "Mo", "Mo", "Mo", "Mo", "Mo", "Mo", "Mo", "Mo", "Mo", "Mo", "Mo", "Mo", "Mo", "Mo", "Mo", "Mo", "Mo", "Mo", "Mo", "Mo", "Mo", "Mo", "Mo"], "cell": [[8.912657, 0.0, 0.0], [4.456328, 7.718587, 0.0], [-1.931076, 0.771859, 22.430559]], "positions": [[-0.900266, 1.562659, 17.299248], [1.403379, 2.722577, 18.505559], [3.626514, 4.017454, 19.21225], [-0.82319, 1.432791, 20.157596], [1.39836, 2.728034, 21.085466], [3.630454, 4.008203, 21.99138], [1.105607, 0.66361, 0.463664], [3.337702, 1.943779, 1.369579], [5.559251, 3.239023, 2.297448], [1.109548, 0.654359, 3.242795], [3.332682, 1.949237, 3.949485], [5.636327, 3.109155, 5.155797], [1.253321, 2.978602, 16.075356], [5.714002, 8.118224, 15.353528], [3.479322, 1.69687, 14.428457], [1.25583, 2.973703, 13.498294], [5.709014, 8.126909, 12.601157], [3.481327, 1.693572, 11.690782], [1.254734, 2.978241, 10.764262], [1.255211, 0.404198, 9.853887], [3.480231, 1.69811, 8.95675], [1.256739, 2.974943, 8.026587], [1.250223, 0.412883, 7.101516], [3.48274, 1.693211, 6.379689], [1.327898, 5.421952, 17.299248], [3.631543, 6.58187, 18.505559], [5.854678, 7.876748, 19.21225], [1.404974, 5.292084, 20.157596], [3.626524, 6.587328, 21.085466], [5.858618, 7.867497, 21.99138], [3.333771, 4.522904, 0.463664], [5.565866, 5.803073, 1.369579], [7.787415, 7.098316, 2.297448], [3.337712, 4.513653, 3.242795], [5.560846, 5.80853, 3.949485], [7.864491, 6.968448, 5.155797], [3.481485, 6.837896, 16.075356], [3.485838, 4.258931, 15.353528], [5.707486, 5.556164, 14.428457], [3.483994, 6.832996, 13.498294], [3.48085, 4.267615, 12.601157], [5.709491, 5.552866, 11.690782], [3.482898, 6.837535, 10.764262], [3.483375, 4.263492, 9.853887], [5.708395, 5.557404, 8.95675], [3.484903, 6.834237, 8.026587], [3.478387, 4.272176, 7.101516], [5.710904, 5.552505, 6.379689], [3.556062, 1.562659, 17.299248], [5.859707, 2.722577, 18.505559], [8.082842, 4.017454, 19.21225], [3.633139, 1.432791, 20.157596], [5.854688, 2.728034, 21.085466], [8.086783, 4.008203, 21.99138], [5.561936, 0.66361, 0.463664], [7.79403, 1.943779, 1.369579], [10.01558, 3.239023, 2.297448], [5.565876, 0.654359, 3.242795], [7.789011, 1.949237, 3.949485], [10.092656, 3.109155, 5.155797], [5.70965, 2.978602, 16.075356], [10.17033, 8.118224, 15.353528], [7.935651, 1.69687, 14.428457], [5.712159, 2.973703, 13.498294], [10.165342, 8.126909, 12.601157], [7.937656, 1.693572, 11.690782], [5.711063, 2.978241, 10.764262], [5.71154, 0.404198, 9.853887], [7.936559, 1.69811, 8.95675], [5.713068, 2.974943, 8.026587], [5.706552, 0.412883, 7.101516], [7.939069, 1.693211, 6.379689], [5.784226, 5.421952, 17.299248], [8.087871, 6.58187, 18.505559], [10.311006, 7.876748, 19.21225], [5.861303, 5.292084, 20.157596], [8.082852, 6.587328, 21.085466], [10.314947, 7.867497, 21.99138], [7.7901, 4.522904, 0.463664], [10.022194, 5.803073, 1.369579], [12.243744, 7.098316, 2.297448], [7.79404, 4.513653, 3.242795], [10.017175, 5.80853, 3.949485], [12.32082, 6.968448, 5.155797], [7.937814, 6.837896, 16.075356], [7.942166, 4.258931, 15.353528], [10.163815, 5.556164, 14.428457], [7.940323, 6.832996, 13.498294], [7.937178, 4.267615, 12.601157], [10.16582, 5.552866, 11.690782], [7.939227, 6.837535, 10.764262], [7.939704, 4.263492, 9.853887], [10.164723, 5.557404, 8.95675], [7.941232, 6.834237, 8.026587], [7.934716, 4.272176, 7.101516], [10.167233, 5.552505, 6.379689]]}}, {"cell": "Σ3(111) tilt boundary with one Sb", "site": "in place of one Mo, 0.0 Å from site 3, 14 neighbours at 2.84–3.35 Å and the next at 4.45", "energy_from_the_grain_eV": -1.24, "k_mesh": [5, 5, 2], "energy_eV": -478403.5295759112, "stress_GPa": [[1.3089, 0.001, 0.1424], [0.001, 1.2867, -0.2715], [0.1424, -0.2715, -0.101]], "total_site_moment_bohr_magnetons": 0.0, "start_made_by": "relaxation in the learned potential PET-OMat", "start_angstrom": {"symbols": ["Mo", "Mo", "Mo", "Mo", "Mo", "Mo", "Mo", "Mo", "Mo", "Mo", "Mo", "Mo", "Mo", "Mo", "Mo", "Mo", "Mo", "Mo", "Mo", "Mo", "Mo", "Mo", "Mo", "Mo", "Mo", "Mo", "Mo", "Mo", "Mo", "Mo", "Mo", "Mo", "Mo", "Mo", "Mo", "Mo", "Mo", "Mo", "Mo", "Mo", "Mo", "Mo", "Mo", "Mo", "Mo", "Mo", "Mo", "Mo", "Sb", "Mo", "Mo", "Mo", "Mo", "Mo", "Mo", "Mo", "Mo", "Mo", "Mo", "Mo", "Mo", "Mo", "Mo", "Mo", "Mo", "Mo", "Mo", "Mo", "Mo", "Mo", "Mo", "Mo", "Mo", "Mo", "Mo", "Mo", "Mo", "Mo", "Mo", "Mo", "Mo", "Mo", "Mo", "Mo", "Mo", "Mo", "Mo", "Mo", "Mo", "Mo", "Mo", "Mo", "Mo", "Mo", "Mo", "Mo"], "cell": [[8.912657, 0.0, 0.0], [4.456328, 7.718587, 0.0], [-1.931076, 0.771859, 22.430559]], "positions": [[-0.897101, 1.532895, 17.312424], [1.352465, 2.763718, 18.562687], [3.626663, 4.049139, 19.233865], [-0.821629, 1.443651, 20.193687], [1.387835, 2.753988, 21.110979], [3.633612, 4.027766, 22.006351], [1.108072, 0.677738, 0.481748], [3.341423, 1.961268, 1.385103], [5.562271, 3.252467, 2.310848], [1.112194, 0.670583, 3.25682], [3.334058, 1.968123, 3.959536], [5.637695, 3.115012, 5.161787], [1.245147, 2.984704, 16.082101], [5.698307, 8.10166, 15.327823], [3.47872, 1.688385, 14.383774], [1.246591, 2.970332, 13.492954], [5.707053, 8.118219, 12.590901], [3.481379, 1.684259, 11.693218], [1.254356, 2.969344, 10.761728], [1.257497, 0.398046, 9.850919], [3.479183, 1.691171, 8.950441], [1.255164, 2.967872, 8.025814], [1.248792, 0.406673, 7.101237], [3.482118, 1.687072, 6.384447], [1.35746, 5.442288, 17.302821], [3.629286, 6.60754, 18.512763], [5.842519, 7.886688, 19.245239], [1.412984, 5.314915, 20.186028], [3.63079, 6.602234, 21.092573], [5.860602, 7.883993, 22.010888], [3.339291, 4.542745, 0.480882], [5.568739, 5.820056, 1.38287], [7.794161, 7.117619, 2.311443], [3.341233, 4.531126, 3.255839], [5.564197, 5.825976, 3.958323], [7.865141, 6.971441, 5.162356], [3.485026, 6.822433, 16.079833], [3.48513, 4.269878, 15.31921], [5.700051, 5.550264, 14.40167], [3.481333, 6.827557, 13.500411], [3.480028, 4.259589, 12.587483], [5.705812, 5.545849, 11.682904], [3.48206, 6.82969, 10.760153], [3.482844, 4.251771, 9.850547], [5.707189, 5.550045, 8.954695], [3.483872, 6.826764, 8.027483], [3.477362, 4.266593, 7.100832], [5.709259, 5.547215, 6.383163], [3.565134, 1.572896, 17.301348], [5.898688, 2.746205, 18.531151], [8.071787, 4.053569, 19.21584], [3.636955, 1.45031, 20.211988], [5.867058, 2.753003, 21.105371], [8.087748, 4.028358, 22.008166], [5.56416, 0.682009, 0.471523], [7.795188, 1.961819, 1.382916], [10.018135, 3.256774, 2.31106], [5.56891, 0.670844, 3.267855], [7.793345, 1.968178, 3.959661], [10.093923, 3.113731, 5.162282], [5.735043, 3.002557, 16.055393], [10.18074, 8.101318, 15.341899], [7.936679, 1.6801, 14.419337], [5.723423, 2.97086, 13.486922], [10.166874, 8.117526, 12.596772], [7.937647, 1.681128, 11.684997], [5.71089, 2.968812, 10.760283], [5.708479, 0.397788, 9.851054], [7.936136, 1.690367, 8.956048], [5.712933, 2.96798, 8.026015], [5.706311, 0.406504, 7.10157], [7.93762, 1.686644, 6.383691], [5.756595, 5.445201, 17.293386], [8.100019, 6.586402, 18.511475], [10.329912, 7.8848, 19.256975], [5.857939, 5.315154, 20.17687], [8.084931, 6.595202, 21.102062], [10.317998, 7.884585, 22.015526], [7.789729, 4.542636, 0.479561], [10.024151, 5.821407, 1.382257], [12.242685, 7.118004, 2.312114], [7.796594, 4.530986, 3.25468], [10.020185, 5.824304, 3.959988], [12.322677, 6.972089, 5.162482], [7.926659, 6.772813, 16.031605], [7.954268, 4.231635, 15.358531], [10.169888, 5.550114, 14.411181], [7.940156, 6.809624, 13.482256], [7.938637, 4.256132, 12.594452], [10.168963, 5.545653, 11.68393], [7.939362, 6.829382, 10.758668], [7.939497, 4.254949, 9.850589], [10.1646, 5.549669, 8.955586], [7.94017, 6.826015, 8.02633], [7.933544, 4.265762, 7.101334], [10.166027, 5.547022, 6.384339]]}, "relaxed_by_dft_angstrom": {"symbols": ["Mo", "Mo", "Mo", "Mo", "Mo", "Mo", "Mo", "Mo", "Mo", "Mo", "Mo", "Mo", "Mo", "Mo", "Mo", "Mo", "Mo", "Mo", "Mo", "Mo", "Mo", "Mo", "Mo", "Mo", "Mo", "Mo", "Mo", "Mo", "Mo", "Mo", "Mo", "Mo", "Mo", "Mo", "Mo", "Mo", "Mo", "Mo", "Mo", "Mo", "Mo", "Mo", "Mo", "Mo", "Mo", "Mo", "Mo", "Mo", "Sb", "Mo", "Mo", "Mo", "Mo", "Mo", "Mo", "Mo", "Mo", "Mo", "Mo", "Mo", "Mo", "Mo", "Mo", "Mo", "Mo", "Mo", "Mo", "Mo", "Mo", "Mo", "Mo", "Mo", "Mo", "Mo", "Mo", "Mo", "Mo", "Mo", "Mo", "Mo", "Mo", "Mo", "Mo", "Mo", "Mo", "Mo", "Mo", "Mo", "Mo", "Mo", "Mo", "Mo", "Mo", "Mo", "Mo", "Mo"], "cell": [[8.912657, 0.0, 0.0], [4.456328, 7.718587, 0.0], [-1.931076, 0.771859, 22.430559]], "positions": [[-0.899915, 1.526514, 17.30395], [1.332504, 2.791765, 18.56766], [3.61501, 4.063173, 19.261111], [-0.835445, 1.466369, 20.189194], [1.373797, 2.772815, 21.127473], [3.621404, 4.042016, 22.007321], [1.096408, 0.693791, 0.494707], [3.332016, 1.974142, 1.390618], [5.55229, 3.264992, 2.317756], [1.103156, 0.680412, 3.266594], [3.326113, 1.980651, 3.963555], [5.637022, 3.118177, 5.164142], [1.255177, 2.960614, 16.067711], [5.710927, 8.084074, 15.304762], [3.492012, 1.668121, 14.400681], [1.250904, 2.959384, 13.472495], [5.720792, 8.10308, 12.591414], [3.490918, 1.67091, 11.676714], [1.263288, 2.957054, 10.755503], [1.266252, 0.386903, 9.844503], [3.486272, 1.681478, 8.948404], [1.261665, 2.958072, 8.017677], [1.253118, 0.398219, 7.093631], [3.490148, 1.677236, 6.382163], [1.364154, 5.448142, 17.302744], [3.615336, 6.625473, 18.522437], [5.831626, 7.9041, 19.274663], [1.395285, 5.333796, 20.183871], [3.623649, 6.614492, 21.105666], [5.851009, 7.904456, 22.009092], [3.327968, 4.560668, 0.494544], [5.558547, 5.835817, 1.37977], [7.784843, 7.133437, 2.320064], [3.332149, 4.54228, 3.263683], [5.559543, 5.832855, 3.963485], [7.863203, 6.973401, 5.163731], [3.497025, 6.805149, 16.067749], [3.49756, 4.256239, 15.293698], [5.716198, 5.52911, 14.404101], [3.489632, 6.817489, 13.487253], [3.491349, 4.240848, 12.589228], [5.715482, 5.531667, 11.673385], [3.491243, 6.816791, 10.762265], [3.490881, 4.240106, 9.843324], [5.714352, 5.539927, 8.950869], [3.490509, 6.817735, 8.022151], [3.48255, 4.259694, 7.093877], [5.715362, 5.539574, 6.38256], [3.559532, 1.570859, 17.297441], [5.882976, 2.772742, 18.543178], [8.063484, 4.064511, 19.235492], [3.621654, 1.470992, 20.190557], [5.862328, 2.774077, 21.123595], [8.076431, 4.045862, 22.016737], [5.553521, 0.698636, 0.48958], [7.785978, 1.974072, 1.389325], [10.010161, 3.269947, 2.31783], [5.56015, 0.681321, 3.277606], [7.786069, 1.982321, 3.963374], [10.092485, 3.117395, 5.162471], [5.754365, 2.976697, 16.044789], [10.189956, 8.086718, 15.322746], [7.949283, 1.668557, 14.417108], [5.739682, 2.958717, 13.468215], [10.174702, 8.103042, 12.59357], [7.947841, 1.667693, 11.673105], [5.718372, 2.956929, 10.753398], [5.71536, 0.387059, 9.846028], [7.943526, 1.67928, 8.95195], [5.719844, 2.958764, 8.019114], [5.712251, 0.396883, 7.094902], [7.942623, 1.675825, 6.380775], [5.748739, 5.448242, 17.300902], [8.081402, 6.605801, 18.524663], [10.319517, 7.90038, 19.291821], [5.849056, 5.332537, 20.174884], [8.073439, 6.602091, 21.12026], [10.304377, 7.904477, 22.01188], [7.779399, 4.559631, 0.494144], [10.015491, 5.83717, 1.388516], [12.234397, 7.132199, 2.323332], [7.788146, 4.541932, 3.260539], [10.010999, 5.834459, 3.965631], [12.32421, 6.97293, 5.163089], [7.945962, 6.747169, 16.024625], [7.960577, 4.221098, 15.343441], [10.178223, 5.526995, 14.4107], [7.951943, 6.790578, 13.465181], [7.948479, 4.241038, 12.585303], [10.178857, 5.531027, 11.673645], [7.947321, 6.818126, 10.75267], [7.947159, 4.244302, 9.844616], [10.172356, 5.539441, 8.952343], [7.946895, 6.816502, 8.020785], [7.93927, 4.256844, 7.09704], [10.17315, 5.540099, 6.384076]]}}, {"cell": "Σ3(111) tilt boundary with one Sb", "site": "in place of one Mo, 0.2 Å from site 2, 13 neighbours at 2.73–3.31 Å and the next at 3.76", "energy_from_the_grain_eV": -0.744, "k_mesh": [5, 5, 2], "energy_eV": -478403.03673073056, "stress_GPa": [[1.3563, 0.0059, 0.1062], [0.0059, 1.3613, -0.2242], [0.1062, -0.2242, 0.031]], "total_site_moment_bohr_magnetons": 0.0, "start_made_by": "relaxation in the learned potential PET-OMat", "start_angstrom": {"symbols": ["Mo", "Mo", "Mo", "Mo", "Mo", "Mo", "Mo", "Mo", "Mo", "Mo", "Mo", "Mo", "Mo", "Mo", "Mo", "Mo", "Mo", "Mo", "Mo", "Mo", "Mo", "Mo", "Mo", "Mo", "Mo", "Mo", "Mo", "Mo", "Mo", "Mo", "Mo", "Mo", "Mo", "Mo", "Mo", "Mo", "Mo", "Mo", "Mo", "Mo", "Mo", "Mo", "Mo", "Mo", "Mo", "Mo", "Mo", "Mo", "Mo", "Mo", "Mo", "Mo", "Mo", "Mo", "Mo", "Mo", "Mo", "Mo", "Mo", "Mo", "Mo", "Mo", "Mo", "Mo", "Mo", "Mo", "Mo", "Mo", "Mo", "Mo", "Mo", "Mo", "Mo", "Mo", "Mo", "Mo", "Mo", "Mo", "Mo", "Mo", "Mo", "Sb", "Mo", "Mo", "Mo", "Mo", "Mo", "Mo", "Mo", "Mo", "Mo", "Mo", "Mo", "Mo", "Mo", "Mo"], "cell": [[8.912657, 0.0, 0.0], [4.456328, 7.718587, 0.0], [-1.931076, 0.771859, 22.430559]], "positions": [[-0.897776, 1.566443, 17.300543], [1.413395, 2.726515, 18.504182], [3.636746, 4.020938, 19.210016], [-0.816691, 1.433834, 20.155367], [1.408379, 2.732064, 21.081673], [3.63535, 4.006641, 21.990602], [1.111371, 0.663781, 0.443461], [3.348131, 1.948312, 1.37036], [5.534626, 3.221538, 2.275781], [1.121316, 0.656345, 3.228063], [3.350664, 1.94579, 3.966931], [5.62023, 3.093334, 5.172693], [1.245724, 2.983934, 16.077641], [5.706976, 8.122785, 15.359202], [3.471426, 1.701461, 14.434249], [1.248582, 2.977736, 13.504001], [5.701314, 8.13084, 12.608933], [3.473426, 1.697796, 11.69857], [1.247333, 2.98178, 10.774239], [1.24526, 0.406751, 9.86287], [3.4723, 1.701908, 8.965705], [1.252887, 2.975543, 8.045114], [1.234898, 0.414772, 7.116285], [3.47236, 1.704272, 6.390217], [1.329525, 5.424128, 17.300054], [3.648739, 6.581827, 18.50622], [5.865006, 7.880567, 19.210136], [1.415473, 5.299772, 20.156062], [3.634278, 6.591543, 21.077159], [5.870116, 7.877959, 21.988825], [3.34446, 4.531067, 0.446788], [5.581492, 5.8032, 1.354838], [7.798973, 7.149181, 2.270431], [3.35102, 4.516375, 3.234974], [5.4888, 5.861327, 3.97111], [7.870504, 6.989024, 5.161307], [3.472035, 6.84393, 16.079351], [3.47889, 4.264075, 15.358793], [5.699577, 5.561068, 14.435565], [3.476333, 6.837823, 13.503981], [3.473488, 4.272279, 12.609248], [5.701932, 5.557083, 11.70038], [3.474336, 6.842566, 10.774576], [3.475511, 4.270573, 9.864489], [5.69864, 5.5633, 8.972505], [3.47489, 6.841032, 8.02642], [3.470524, 4.28347, 7.121569], [5.702251, 5.55261, 6.404007], [3.557545, 1.566155, 17.300637], [5.870098, 2.733237, 18.505564], [8.093801, 4.020688, 19.21098], [3.648001, 1.433496, 20.154222], [5.865253, 2.729231, 21.07483], [8.103948, 4.007203, 21.992616], [5.578544, 0.663214, 0.440763], [7.805017, 1.950093, 1.355526], [10.062116, 3.221986, 2.283833], [5.580813, 0.656457, 3.221085], [7.801839, 1.858391, 3.952684], [10.129977, 3.087229, 5.18071], [5.701747, 2.982999, 16.077259], [10.163733, 8.123076, 15.358731], [7.928279, 1.701203, 14.434665], [5.704375, 2.977866, 13.503779], [10.15767, 8.131249, 12.608165], [7.929623, 1.69825, 11.698953], [5.702331, 2.981525, 10.773284], [5.70484, 0.407141, 9.861283], [7.928543, 1.701822, 8.967265], [5.699746, 2.975903, 8.040436], [5.705936, 0.414006, 7.113803], [7.933298, 1.7184, 6.392718], [5.786735, 5.424765, 17.294796], [8.091175, 6.581689, 18.505881], [10.321793, 7.879654, 19.199565], [5.872325, 5.294266, 20.174171], [8.095368, 6.591037, 21.075722], [10.325954, 7.869644, 22.002615], [7.801914, 4.52651, 0.433389], [10.028824, 5.803018, 1.356779], [12.254951, 7.100369, 2.265342], [7.804459, 4.519345, 3.443523], [10.11053, 5.858812, 3.96512], [12.316841, 6.985539, 5.148128], [7.931613, 6.844073, 16.078066], [7.935507, 4.26388, 15.358273], [10.156349, 5.560407, 14.434477], [7.932846, 6.838115, 13.503921], [7.92907, 4.272256, 12.610269], [10.157361, 5.557096, 11.700052], [7.93142, 6.843301, 10.772714], [7.9312, 4.268831, 9.865019], [10.157629, 5.562658, 8.970436], [7.932427, 6.845144, 8.033893], [7.925309, 4.280486, 7.149548], [10.153515, 5.544574, 6.399941]]}, "relaxed_by_dft_angstrom": {"symbols": ["Mo", "Mo", "Mo", "Mo", "Mo", "Mo", "Mo", "Mo", "Mo", "Mo", "Mo", "Mo", "Mo", "Mo", "Mo", "Mo", "Mo", "Mo", "Mo", "Mo", "Mo", "Mo", "Mo", "Mo", "Mo", "Mo", "Mo", "Mo", "Mo", "Mo", "Mo", "Mo", "Mo", "Mo", "Mo", "Mo", "Mo", "Mo", "Mo", "Mo", "Mo", "Mo", "Mo", "Mo", "Mo", "Mo", "Mo", "Mo", "Mo", "Mo", "Mo", "Mo", "Mo", "Mo", "Mo", "Mo", "Mo", "Mo", "Mo", "Mo", "Mo", "Mo", "Mo", "Mo", "Mo", "Mo", "Mo", "Mo", "Mo", "Mo", "Mo", "Mo", "Mo", "Mo", "Mo", "Mo", "Mo", "Mo", "Mo", "Mo", "Mo", "Sb", "Mo", "Mo", "Mo", "Mo", "Mo", "Mo", "Mo", "Mo", "Mo", "Mo", "Mo", "Mo", "Mo", "Mo"], "cell": [[8.912657, 0.0, 0.0], [4.456328, 7.718587, 0.0], [-1.931076, 0.771859, 22.430559]], "positions": [[-0.897625, 1.568108, 17.295993], [1.414477, 2.719821, 18.501309], [3.637796, 4.011737, 19.203945], [-0.817008, 1.424585, 20.144924], [1.41374, 2.722862, 21.07944], [3.636274, 3.99479, 21.972659], [1.11719, 0.651661, 0.445292], [3.353635, 1.934256, 1.349487], [5.535541, 3.201331, 2.273523], [1.134913, 0.647243, 3.200626], [3.360261, 1.934415, 3.974143], [5.623497, 3.107672, 5.170258], [1.244999, 2.987323, 16.077508], [5.705966, 8.125515, 15.361295], [3.467598, 1.706661, 14.43194], [1.246512, 2.983712, 13.508164], [5.696328, 8.136188, 12.614511], [3.469321, 1.705339, 11.702233], [1.244834, 2.990375, 10.782944], [1.23467, 0.415297, 9.867537], [3.466374, 1.712745, 8.971733], [1.248372, 2.988644, 8.053288], [1.231016, 0.426443, 7.123925], [3.467007, 1.710977, 6.402218], [1.328057, 5.425778, 17.293153], [3.656633, 6.574647, 18.501594], [5.869537, 7.87758, 19.208024], [1.419514, 5.297642, 20.144575], [3.636721, 6.582756, 21.071132], [5.875373, 7.87205, 21.96899], [3.350474, 4.5206, 0.448693], [5.594467, 5.788418, 1.346444], [7.807878, 7.142275, 2.26641], [3.35679, 4.496865, 3.200609], [5.49309, 5.844779, 3.974931], [7.865897, 6.975296, 5.172931], [3.464775, 6.848903, 16.079915], [3.479149, 4.266845, 15.360459], [5.69697, 5.565651, 14.442274], [3.473896, 6.843498, 13.503034], [3.470625, 4.280415, 12.614125], [5.700301, 5.563539, 11.705253], [3.468769, 6.85215, 10.780779], [3.470124, 4.286616, 9.868347], [5.689542, 5.575518, 8.9845], [3.467334, 6.853418, 8.003816], [3.465964, 4.290954, 7.126209], [5.712963, 5.562805, 6.414575], [3.555639, 1.567999, 17.293494], [5.87276, 2.734683, 18.503727], [8.099387, 4.012571, 19.205566], [3.655203, 1.424578, 20.142621], [5.87058, 2.717444, 21.071132], [8.11363, 3.995282, 21.975759], [5.586084, 0.650418, 0.4422], [7.810277, 1.957166, 1.354272], [10.075326, 3.203961, 2.287869], [5.580802, 0.644845, 3.195858], [7.809358, 1.829461, 3.95972], [10.127779, 3.094881, 5.186672], [5.698279, 2.978864, 16.077032], [10.162346, 8.127008, 15.352803], [7.92725, 1.70639, 14.437659], [5.700874, 2.984412, 13.506219], [10.154801, 8.137669, 12.613855], [7.9261, 1.708476, 11.705144], [5.693988, 2.990002, 10.782103], [5.70326, 0.416441, 9.865498], [7.924226, 1.706927, 8.982807], [5.693438, 2.989414, 8.047921], [5.70041, 0.425777, 7.120647], [7.926645, 1.758112, 6.409727], [5.787113, 5.423559, 17.302717], [8.086435, 6.57297, 18.501499], [10.325093, 7.872313, 19.18834], [5.875429, 5.286871, 20.168505], [8.103626, 6.582291, 21.071225], [10.33092, 7.861545, 22.002008], [7.807776, 4.514069, 0.430199], [10.023284, 5.786707, 1.350718], [12.264463, 7.086641, 2.275644], [7.811434, 4.505622, 3.442906], [10.130648, 5.846606, 3.970636], [12.310329, 6.992309, 5.1094], [7.935071, 6.851032, 16.077007], [7.932197, 4.267319, 15.358753], [10.154092, 5.563571, 14.43638], [7.929457, 6.844038, 13.506208], [7.924516, 4.27859, 12.61762], [10.151086, 5.562968, 11.704671], [7.926283, 6.856103, 10.783095], [7.925737, 4.27885, 9.864829], [10.156687, 5.573988, 8.98416], [7.926362, 6.857458, 8.048976], [7.918553, 4.29045, 7.191732], [10.121641, 5.551831, 6.413717]]}}, {"cell": "Σ3(111) tilt boundary with one Sb", "site": "in place of one Mo, 0.1 Å from site 1, with like sites only 2.45 Å apart, 11 neighbours at 2.55–3.03 Å and the next at 4.05", "energy_from_the_grain_eV": -0.547, "k_mesh": [5, 5, 2], "energy_eV": -478402.82999181334, "stress_GPa": [[1.3032, 0.008, 0.0732], [0.008, 1.3375, -0.127], [0.0732, -0.127, -0.3096]], "total_site_moment_bohr_magnetons": 0.0, "start_made_by": "relaxation in the learned potential PET-OMat", "start_angstrom": {"symbols": ["Mo", "Mo", "Mo", "Mo", "Mo", "Mo", "Mo", "Mo", "Mo", "Mo", "Mo", "Mo", "Mo", "Mo", "Mo", "Mo", "Mo", "Mo", "Mo", "Mo", "Mo", "Mo", "Mo", "Mo", "Mo", "Mo", "Mo", "Mo", "Mo", "Mo", "Mo", "Mo", "Mo", "Mo", "Mo", "Mo", "Mo", "Mo", "Mo", "Mo", "Mo", "Mo", "Mo", "Mo", "Mo", "Mo", "Mo", "Mo", "Mo", "Mo", "Mo", "Mo", "Mo", "Mo", "Mo", "Mo", "Mo", "Mo", "Mo", "Mo", "Mo", "Mo", "Mo", "Mo", "Mo", "Mo", "Mo", "Mo", "Mo", "Mo", "Mo", "Mo", "Mo", "Mo", "Mo", "Mo", "Mo", "Mo", "Mo", "Mo", "Mo", "Mo", "Sb", "Mo", "Mo", "Mo", "Mo", "Mo", "Mo", "Mo", "Mo", "Mo", "Mo", "Mo", "Mo", "Mo"], "cell": [[8.912657, 0.0, 0.0], [4.456328, 7.718587, 0.0], [-1.931076, 0.771859, 22.430559]], "positions": [[-0.897861, 1.563319, 17.30015], [1.422763, 2.70451, 18.501656], [3.647703, 4.000255, 19.202941], [-0.800624, 1.413132, 20.149929], [1.414815, 2.704743, 21.079633], [3.654606, 3.986523, 21.97803], [1.130728, 0.639398, 0.484341], [3.350582, 1.913893, 1.348537], [5.586301, 3.214418, 2.271378], [1.13617, 0.630391, 3.241539], [3.366108, 1.927046, 3.942546], [5.63647, 3.112685, 5.180226], [1.238189, 3.000454, 16.081508], [5.698482, 8.140126, 15.364266], [3.462688, 1.720262, 14.438588], [1.238935, 2.995335, 13.509282], [5.691107, 8.151797, 12.614684], [3.463975, 1.720186, 11.705421], [1.235964, 3.004509, 10.781836], [1.235199, 0.432237, 9.877795], [3.460154, 1.727709, 8.971916], [1.235522, 3.000234, 8.058998], [1.226211, 0.449111, 7.136825], [3.451678, 1.716433, 6.388606], [1.331203, 5.422519, 17.2993], [3.652535, 6.566027, 18.50202], [5.877707, 7.858689, 19.205018], [1.42826, 5.271899, 20.14518], [3.648933, 6.573571, 21.079798], [5.88069, 7.846516, 21.969949], [3.366504, 4.495353, 0.448065], [5.590595, 5.793417, 1.349389], [7.814527, 7.073605, 2.296288], [3.437837, 4.449556, 3.206677], [5.586479, 5.777412, 3.945066], [7.819781, 6.990435, 5.209671], [3.465505, 6.85845, 16.081536], [3.471403, 4.280152, 15.363627], [5.690811, 5.579151, 14.438805], [3.468966, 6.857653, 13.509153], [3.464149, 4.291962, 12.615713], [5.690815, 5.577319, 11.705509], [3.464638, 6.864509, 10.781154], [3.465813, 4.290503, 9.872843], [5.687971, 5.585981, 8.970394], [3.465775, 6.865854, 8.056405], [3.45734, 4.3031, 7.125178], [5.689306, 5.598399, 6.391536], [3.558703, 1.564548, 17.299444], [5.882025, 2.704668, 18.501647], [8.104056, 4.002188, 19.203849], [3.655756, 1.414725, 20.145153], [5.883557, 2.704315, 21.079773], [8.11089, 3.983257, 21.972226], [5.586129, 0.649213, 0.445499], [7.830333, 1.914407, 1.348972], [10.040821, 3.214591, 2.299638], [5.588871, 0.699721, 3.199592], [7.804978, 1.927954, 3.940893], [10.097807, 3.051943, 5.208706], [5.693737, 2.999924, 16.081725], [10.15641, 8.140272, 15.362905], [7.919242, 1.719762, 14.439867], [5.695387, 2.9974, 13.507738], [10.148155, 8.152772, 12.615618], [7.918307, 1.719796, 11.705958], [5.691551, 3.005681, 10.779961], [5.69184, 0.434509, 9.873117], [7.915706, 1.727712, 8.973519], [5.691513, 3.006638, 8.037552], [5.686937, 0.446905, 7.141893], [7.92393, 1.719228, 6.385622], [5.785891, 5.422078, 17.299555], [8.108331, 6.564623, 18.487649], [10.330613, 7.858773, 19.204545], [5.883018, 5.271566, 20.145683], [8.105778, 6.566297, 21.064079], [10.341043, 7.84662, 21.971175], [7.806909, 4.495913, 0.446917], [10.046292, 5.780689, 1.284581], [12.267605, 7.073852, 2.298925], [7.753379, 4.457964, 3.205384], [10.05349, 5.772857, 3.941078], [12.369547, 6.987144, 5.206086], [7.922537, 6.85958, 16.073547], [7.927325, 4.279585, 15.363526], [10.147402, 5.579082, 14.436522], [7.921621, 6.857725, 13.505187], [7.918792, 4.291466, 12.615689], [10.147807, 5.578512, 11.715428], [7.919251, 6.864834, 10.780903], [7.917918, 4.290404, 9.873614], [10.144668, 5.584561, 9.005445], [7.917322, 6.865688, 8.057], [7.913602, 4.301689, 7.132035], [10.147024, 5.572814, 6.466573]]}, "relaxed_by_dft_angstrom": {"symbols": ["Mo", "Mo", "Mo", "Mo", "Mo", "Mo", "Mo", "Mo", "Mo", "Mo", "Mo", "Mo", "Mo", "Mo", "Mo", "Mo", "Mo", "Mo", "Mo", "Mo", "Mo", "Mo", "Mo", "Mo", "Mo", "Mo", "Mo", "Mo", "Mo", "Mo", "Mo", "Mo", "Mo", "Mo", "Mo", "Mo", "Mo", "Mo", "Mo", "Mo", "Mo", "Mo", "Mo", "Mo", "Mo", "Mo", "Mo", "Mo", "Mo", "Mo", "Mo", "Mo", "Mo", "Mo", "Mo", "Mo", "Mo", "Mo", "Mo", "Mo", "Mo", "Mo", "Mo", "Mo", "Mo", "Mo", "Mo", "Mo", "Mo", "Mo", "Mo", "Mo", "Mo", "Mo", "Mo", "Mo", "Mo", "Mo", "Mo", "Mo", "Mo", "Mo", "Sb", "Mo", "Mo", "Mo", "Mo", "Mo", "Mo", "Mo", "Mo", "Mo", "Mo", "Mo", "Mo", "Mo"], "cell": [[8.912657, 0.0, 0.0], [4.456328, 7.718587, 0.0], [-1.931076, 0.771859, 22.430559]], "positions": [[-0.899425, 1.565596, 17.296523], [1.422192, 2.696067, 18.49906], [3.648999, 3.996527, 19.207878], [-0.799577, 1.409162, 20.148471], [1.414293, 2.704784, 21.080213], [3.654895, 3.985315, 21.977436], [1.131785, 0.637124, 0.491449], [3.336043, 1.911338, 1.347258], [5.586435, 3.215167, 2.250017], [1.133867, 0.632125, 3.286164], [3.380887, 1.94126, 3.949584], [5.6368, 3.117361, 5.155571], [1.238563, 3.003355, 16.082709], [5.698229, 8.141752, 15.369209], [3.461093, 1.721379, 14.444358], [1.239168, 2.996423, 13.512361], [5.689149, 8.1538, 12.617123], [3.463033, 1.719514, 11.705527], [1.234731, 3.007726, 10.785561], [1.235047, 0.432132, 9.877743], [3.458056, 1.723498, 8.986616], [1.236037, 3.000488, 8.057327], [1.227895, 0.443103, 7.140883], [3.453392, 1.709638, 6.395528], [1.330273, 5.42378, 17.292122], [3.655219, 6.563944, 18.500025], [5.878645, 7.855525, 19.216538], [1.430151, 5.267985, 20.134013], [3.648079, 6.57109, 21.080196], [5.878689, 7.845845, 21.962049], [3.368497, 4.494429, 0.441403], [5.587374, 5.807046, 1.348774], [7.816892, 7.073512, 2.313815], [3.433654, 4.456528, 3.17935], [5.584974, 5.763686, 3.956604], [7.845422, 6.979737, 5.226452], [3.463965, 6.85914, 16.082839], [3.472522, 4.280968, 15.365393], [5.689854, 5.582465, 14.443975], [3.468559, 6.858318, 13.512744], [3.462957, 4.293427, 12.62074], [5.690713, 5.578693, 11.705886], [3.461405, 6.864674, 10.785304], [3.463157, 4.290309, 9.874493], [5.689594, 5.585518, 8.987014], [3.465342, 6.863148, 8.05981], [3.472779, 4.291046, 7.137034], [5.693942, 5.596061, 6.404335], [3.558672, 1.564472, 17.299102], [5.884213, 2.698454, 18.500476], [8.104818, 4.000021, 19.208737], [3.656679, 1.411284, 20.134208], [5.88492, 2.70287, 21.080624], [8.111726, 3.978923, 21.964283], [5.585294, 0.651444, 0.437456], [7.840462, 1.910588, 1.346696], [10.039652, 3.214797, 2.30674], [5.583987, 0.713868, 3.170702], [7.790357, 1.941273, 3.943931], [10.099036, 3.090262, 5.206486], [5.692866, 3.002261, 16.082826], [10.156043, 8.142274, 15.364492], [7.919481, 1.721578, 14.445911], [5.694657, 2.998682, 13.510156], [10.147587, 8.154225, 12.620093], [7.918684, 1.71926, 11.705706], [5.690325, 3.0072, 10.781673], [5.692357, 0.431795, 9.875033], [7.920368, 1.723868, 8.987442], [5.692708, 3.00218, 8.041753], [5.690289, 0.454942, 7.157349], [7.925267, 1.71512, 6.388459], [5.786341, 5.42356, 17.296715], [8.109401, 6.560257, 18.483078], [10.331441, 7.855643, 19.211299], [5.883815, 5.268324, 20.134683], [8.106088, 6.564372, 21.056655], [10.344459, 7.845641, 21.962909], [7.804218, 4.495635, 0.43966], [10.041372, 5.786719, 1.242549], [12.265527, 7.075663, 2.3087], [7.7453, 4.463513, 3.178226], [10.05369, 5.775984, 3.899573], [12.344035, 6.975754, 5.21302], [7.922483, 6.860261, 16.070853], [7.926807, 4.279915, 15.365193], [10.146594, 5.581436, 14.442673], [7.921828, 6.858171, 13.507966], [7.9179, 4.292702, 12.620285], [10.147446, 5.579058, 11.707834], [7.920756, 6.864691, 10.785483], [7.920439, 4.289645, 9.874922], [10.1466, 5.580594, 9.006235], [7.921905, 6.86182, 8.061867], [7.904844, 4.288879, 7.144418], [10.149234, 5.575795, 6.440287]]}}, {"cell": "clean Σ5(310) tilt boundary", "k_mesh": [4, 3, 2], "energy_eV": -536478.7036538422, "stress_GPa": [[3.341, 0.0, -0.0], [0.0, 1.9473, -0.0], [-0.0, -0.0, 0.4191]], "total_site_moment_bohr_magnetons": 0.0, "start_made_by": "relaxation in the learned potential PET-OMat", "start_angstrom": {"symbols": ["Mo", "Mo", "Mo", "Mo", "Mo", "Mo", "Mo", "Mo", "Mo", "Mo", "Mo", "Mo", "Mo", "Mo", "Mo", "Mo", "Mo", "Mo", "Mo", "Mo", "Mo", "Mo", "Mo", "Mo", "Mo", "Mo", "Mo", "Mo", "Mo", "Mo", "Mo", "Mo", "Mo", "Mo", "Mo", "Mo", "Mo", "Mo", "Mo", "Mo", "Mo", "Mo", "Mo", "Mo", "Mo", "Mo", "Mo", "Mo", "Mo", "Mo", "Mo", "Mo", "Mo", "Mo", "Mo", "Mo", "Mo", "Mo", "Mo", "Mo", "Mo", "Mo", "Mo", "Mo", "Mo", "Mo", "Mo", "Mo", "Mo", "Mo", "Mo", "Mo", "Mo", "Mo", "Mo", "Mo", "Mo", "Mo", "Mo", "Mo", "Mo", "Mo", "Mo", "Mo", "Mo", "Mo", "Mo", "Mo", "Mo", "Mo", "Mo", "Mo", "Mo", "Mo", "Mo", "Mo", "Mo", "Mo", "Mo", "Mo", "Mo", "Mo", "Mo", "Mo", "Mo", "Mo", "Mo", "Mo"], "cell": [[9.4533, 0.0, 0.0], [0.0, 9.964653, 0.0], [0.0, 0.0, 18.447028]], "positions": [[1.595761, 3.231498, 14.533209], [3.253524, 1.236072, 15.439747], [3.229547, 4.246029, 16.446156], [1.664673, 2.236497, 17.459469], [0.089123, 0.262707, 18.42249], [3.229547, 3.235501, 0.988775], [1.677974, 1.263132, 1.995184], [1.595761, 4.250032, 2.901722], [3.5426, 2.213315, 4.105708], [1.96705, 0.285889, 13.329222], [2.338338, 3.231498, 12.125236], [0.680576, 1.236072, 11.218698], [3.855652, 4.246029, 10.212289], [2.269427, 2.236497, 9.198976], [0.693877, 0.262707, 8.235955], [3.855652, 3.235501, 7.222642], [2.256126, 1.263132, 6.216233], [2.338338, 4.250032, 5.309695], [3.171311, 8.213825, 14.533209], [4.829074, 6.218399, 15.439747], [4.805097, 9.228356, 16.446156], [3.240223, 7.218823, 17.459469], [1.664673, 5.245033, 18.42249], [4.805097, 8.217828, 0.988775], [3.253524, 6.245458, 1.995184], [3.171311, 9.232358, 2.901722], [5.11815, 7.195641, 4.105708], [3.5426, 5.268216, 13.329222], [3.913888, 8.213825, 12.125236], [2.256126, 6.218399, 11.218698], [5.431202, 9.228356, 10.212289], [3.844977, 7.218823, 9.198976], [2.269427, 5.245033, 8.235955], [5.431202, 8.217828, 7.222642], [3.831676, 6.245458, 6.216233], [3.913888, 9.232358, 5.309695], [4.746861, 3.231498, 14.533209], [6.404624, 1.236072, 15.439747], [6.380647, 4.246029, 16.446156], [4.815773, 2.236497, 17.459469], [3.240223, 0.262707, 18.42249], [6.380647, 3.235501, 0.988775], [4.829074, 1.263132, 1.995184], [4.746861, 4.250032, 2.901722], [6.6937, 2.213315, 4.105708], [5.11815, 0.285889, 13.329222], [5.489438, 3.231498, 12.125236], [3.831676, 1.236072, 11.218698], [7.006752, 4.246029, 10.212289], [5.420527, 2.236497, 9.198976], [3.844977, 0.262707, 8.235955], [7.006752, 3.235501, 7.222642], [5.407226, 1.263132, 6.216233], [5.489438, 4.250032, 5.309695], [6.322411, 8.213825, 14.533209], [7.980174, 6.218399, 15.439747], [7.956197, 9.228356, 16.446156], [6.391323, 7.218823, 17.459469], [4.815773, 5.245033, 18.42249], [7.956197, 8.217828, 0.988775], [6.404624, 6.245458, 1.995184], [6.322411, 9.232358, 2.901722], [8.26925, 7.195641, 4.105708], [6.6937, 5.268216, 13.329222], [7.064988, 8.213825, 12.125236], [5.407226, 6.218399, 11.218698], [8.582302, 9.228356, 10.212289], [6.996077, 7.218823, 9.198976], [5.420527, 5.245033, 8.235955], [8.582302, 8.217828, 7.222642], [6.982776, 6.245458, 6.216233], [7.064988, 9.232358, 5.309695], [7.897961, 3.231498, 14.533209], [0.102424, 1.236072, 15.439747], [0.078447, 4.246029, 16.446156], [7.966873, 2.236497, 17.459469], [6.391323, 0.262707, 18.42249], [0.078447, 3.235501, 0.988775], [7.980174, 1.263132, 1.995184], [7.897961, 4.250032, 2.901722], [0.3915, 2.213315, 4.105708], [8.26925, 0.285889, 13.329222], [8.640538, 3.231498, 12.125236], [6.982776, 1.236072, 11.218698], [0.704552, 4.246029, 10.212289], [8.571627, 2.236497, 9.198976], [6.996077, 0.262707, 8.235955], [0.704552, 3.235501, 7.222642], [8.558326, 1.263132, 6.216233], [8.640538, 4.250032, 5.309695], [0.020211, 8.213825, 14.533209], [1.677974, 6.218399, 15.439747], [1.653997, 9.228356, 16.446156], [0.089123, 7.218823, 17.459469], [7.966873, 5.245033, 18.42249], [1.653997, 8.217828, 0.988775], [0.102424, 6.245458, 1.995184], [0.020211, 9.232358, 2.901722], [1.96705, 7.195641, 4.105708], [0.3915, 5.268216, 13.329222], [0.762788, 8.213825, 12.125236], [8.558326, 6.218399, 11.218698], [2.280102, 9.228356, 10.212289], [0.693877, 7.218823, 9.198976], [8.571627, 5.245033, 8.235955], [2.280102, 8.217828, 7.222642], [0.680576, 6.245458, 6.216233], [0.762788, 9.232358, 5.309695]]}, "relaxed_by_dft_angstrom": {"symbols": ["Mo", "Mo", "Mo", "Mo", "Mo", "Mo", "Mo", "Mo", "Mo", "Mo", "Mo", "Mo", "Mo", "Mo", "Mo", "Mo", "Mo", "Mo", "Mo", "Mo", "Mo", "Mo", "Mo", "Mo", "Mo", "Mo", "Mo", "Mo", "Mo", "Mo", "Mo", "Mo", "Mo", "Mo", "Mo", "Mo", "Mo", "Mo", "Mo", "Mo", "Mo", "Mo", "Mo", "Mo", "Mo", "Mo", "Mo", "Mo", "Mo", "Mo", "Mo", "Mo", "Mo", "Mo", "Mo", "Mo", "Mo", "Mo", "Mo", "Mo", "Mo", "Mo", "Mo", "Mo", "Mo", "Mo", "Mo", "Mo", "Mo", "Mo", "Mo", "Mo", "Mo", "Mo", "Mo", "Mo", "Mo", "Mo", "Mo", "Mo", "Mo", "Mo", "Mo", "Mo", "Mo", "Mo", "Mo", "Mo", "Mo", "Mo", "Mo", "Mo", "Mo", "Mo", "Mo", "Mo", "Mo", "Mo", "Mo", "Mo", "Mo", "Mo", "Mo", "Mo", "Mo", "Mo", "Mo", "Mo"], "cell": [[9.4533, 0.0, 0.0], [0.0, 9.964653, 0.0], [0.0, 0.0, 18.447028]], "positions": [[1.545399, 3.231397, 14.525687], [3.215386, 1.236383, 15.444027], [3.210681, 4.246553, 16.451432], [1.638104, 2.239576, 17.453276], [0.062554, 0.259628, 18.428683], [3.210681, 3.234977, 0.983498], [1.639836, 1.262821, 1.990903], [1.545399, 4.250133, 2.909244], [3.5426, 2.216938, 4.105708], [1.96705, 0.282266, 13.329222], [2.388701, 3.231397, 12.132758], [0.718713, 1.236383, 11.214417], [3.874518, 4.246553, 10.207012], [2.295996, 2.239576, 9.205169], [0.720446, 0.259628, 8.229762], [3.874518, 3.234977, 7.227918], [2.294263, 1.262821, 6.220513], [2.388701, 4.250133, 5.302173], [3.120949, 8.213724, 14.525687], [4.790936, 6.218709, 15.444027], [4.786231, 9.22888, 16.451432], [3.213654, 7.221902, 17.453276], [1.638104, 5.241955, 18.428683], [4.786231, 8.217304, 0.983498], [3.215386, 6.245147, 1.990903], [3.120949, 9.23246, 2.909244], [5.11815, 7.199264, 4.105708], [3.5426, 5.264593, 13.329222], [3.964251, 8.213724, 12.132758], [2.294263, 6.218709, 11.214417], [5.450068, 9.22888, 10.207012], [3.871546, 7.221902, 9.205169], [2.295996, 5.241955, 8.229762], [5.450068, 8.217304, 7.227918], [3.869813, 6.245147, 6.220513], [3.964251, 9.23246, 5.302173], [4.696499, 3.231397, 14.525687], [6.366486, 1.236383, 15.444027], [6.361781, 4.246553, 16.451432], [4.789204, 2.239576, 17.453276], [3.213654, 0.259628, 18.428683], [6.361781, 3.234977, 0.983498], [4.790936, 1.262821, 1.990903], [4.696499, 4.250133, 2.909244], [6.6937, 2.216938, 4.105708], [5.11815, 0.282266, 13.329222], [5.539801, 3.231397, 12.132758], [3.869813, 1.236383, 11.214417], [7.025618, 4.246553, 10.207012], [5.447096, 2.239576, 9.205169], [3.871546, 0.259628, 8.229762], [7.025618, 3.234977, 7.227918], [5.445363, 1.262821, 6.220513], [5.539801, 4.250133, 5.302173], [6.272049, 8.213724, 14.525687], [7.942036, 6.218709, 15.444027], [7.937331, 9.22888, 16.451432], [6.364754, 7.221902, 17.453276], [4.789204, 5.241955, 18.428683], [7.937331, 8.217304, 0.983498], [6.366486, 6.245147, 1.990903], [6.272049, 9.23246, 2.909244], [8.26925, 7.199264, 4.105708], [6.6937, 5.264593, 13.329222], [7.115351, 8.213724, 12.132758], [5.445363, 6.218709, 11.214417], [8.601168, 9.22888, 10.207012], [7.022646, 7.221902, 9.205169], [5.447096, 5.241955, 8.229762], [8.601168, 8.217304, 7.227918], [7.020913, 6.245147, 6.220513], [7.115351, 9.23246, 5.302173], [7.847599, 3.231397, 14.525687], [0.064286, 1.236383, 15.444027], [0.059581, 4.246553, 16.451432], [7.940304, 2.239576, 17.453276], [6.364754, 0.259628, 18.428683], [0.059581, 3.234977, 0.983498], [7.942036, 1.262821, 1.990903], [7.847599, 4.250133, 2.909244], [0.3915, 2.216938, 4.105708], [8.26925, 0.282266, 13.329222], [8.690901, 3.231397, 12.132758], [7.020913, 1.236383, 11.214417], [0.723418, 4.246553, 10.207012], [8.598196, 2.239576, 9.205169], [7.022646, 0.259628, 8.229762], [0.723418, 3.234977, 7.227918], [8.596463, 1.262821, 6.220513], [8.690901, 4.250133, 5.302173], [-0.030151, 8.213724, 14.525687], [1.639836, 6.218709, 15.444027], [1.635131, 9.22888, 16.451432], [0.062554, 7.221902, 17.453276], [7.940304, 5.241955, 18.428683], [1.635131, 8.217304, 0.983498], [0.064286, 6.245147, 1.990903], [-0.030151, 9.23246, 2.909244], [1.96705, 7.199264, 4.105708], [0.3915, 5.264593, 13.329222], [0.813151, 8.213724, 12.132758], [8.596463, 6.218709, 11.214417], [2.298968, 9.22888, 10.207012], [0.720446, 7.221902, 9.205169], [8.598196, 5.241955, 8.229762], [2.298968, 8.217304, 7.227918], [0.718713, 6.245147, 6.220513], [0.813151, 9.23246, 5.302173]]}}, {"cell": "Σ5(310) tilt boundary with one Sb", "site": "in place of one Mo, 0.2 Å from site 1, 14 neighbours at 2.68–3.40 Å and the next at 4.09", "energy_from_the_grain_eV": -0.894, "k_mesh": [4, 3, 2], "energy_eV": -538010.3888822739, "stress_GPa": [[2.9082, -0.0, 0.017], [-0.0, 1.4922, -0.0], [0.017, -0.0, -0.6744]], "total_site_moment_bohr_magnetons": 0.0, "start_made_by": "relaxation in the learned potential PET-OMat", "start_angstrom": {"symbols": ["Mo", "Mo", "Mo", "Mo", "Mo", "Mo", "Mo", "Mo", "Mo", "Mo", "Mo", "Mo", "Mo", "Mo", "Mo", "Mo", "Mo", "Mo", "Mo", "Mo", "Mo", "Mo", "Mo", "Mo", "Mo", "Mo", "Mo", "Mo", "Mo", "Mo", "Mo", "Mo", "Mo", "Mo", "Mo", "Mo", "Mo", "Mo", "Mo", "Mo", "Mo", "Mo", "Mo", "Mo", "Sb", "Mo", "Mo", "Mo", "Mo", "Mo", "Mo", "Mo", "Mo", "Mo", "Mo", "Mo", "Mo", "Mo", "Mo", "Mo", "Mo", "Mo", "Mo", "Mo", "Mo", "Mo", "Mo", "Mo", "Mo", "Mo", "Mo", "Mo", "Mo", "Mo", "Mo", "Mo", "Mo", "Mo", "Mo", "Mo", "Mo", "Mo", "Mo", "Mo", "Mo", "Mo", "Mo", "Mo", "Mo", "Mo", "Mo", "Mo", "Mo", "Mo", "Mo", "Mo", "Mo", "Mo", "Mo", "Mo", "Mo", "Mo", "Mo", "Mo", "Mo", "Mo", "Mo", "Mo"], "cell": [[9.4533, 0.0, 0.0], [0.0, 9.964653, 0.0], [0.0, 0.0, 18.447028]], "positions": [[1.543277, 3.237544, 14.528025], [3.21265, 1.240492, 15.445747], [3.204996, 4.254574, 16.448992], [1.633185, 2.245306, 17.452761], [0.07132, 0.257018, 18.412929], [3.195553, 3.242243, 0.974369], [1.626498, 1.266819, 1.992085], [1.535505, 4.250286, 2.91565], [3.524356, 2.217636, 4.089695], [1.968191, 0.287954, 13.334997], [2.393106, 3.237544, 12.14197], [0.723733, 1.240492, 11.224247], [3.881365, 4.253192, 10.217352], [2.303199, 2.245306, 9.217234], [0.727918, 0.261443, 8.238602], [3.884001, 3.244904, 7.243109], [2.309885, 1.266819, 6.230881], [2.400878, 4.250286, 5.307317], [3.120193, 8.218247, 14.531596], [4.788648, 6.224658, 15.443675], [4.782246, 9.231647, 16.451296], [3.208743, 7.225638, 17.457975], [1.632568, 5.248205, 18.433126], [4.782643, 8.213222, 0.984277], [3.215903, 6.236349, 1.999643], [3.115319, 9.228586, 2.918087], [5.11607, 7.200519, 4.113284], [3.542555, 5.273237, 13.333441], [3.96522, 8.217008, 12.138673], [2.297728, 6.22311, 11.222175], [5.455221, 9.232207, 10.219156], [3.87618, 7.225475, 9.212208], [2.303815, 5.248205, 8.236869], [5.456255, 8.214566, 7.240832], [3.874941, 6.24883, 6.226321], [3.97378, 9.236666, 5.314753], [4.691443, 3.23827, 14.524204], [6.365123, 1.242803, 15.437293], [6.35729, 4.252709, 16.451069], [4.779764, 2.24712, 17.42999], [3.208466, 0.261443, 18.431393], [6.336396, 3.255307, 0.942759], [4.752599, 1.257324, 1.928929], [4.678781, 4.264416, 2.899428], [6.694841, 2.057235, 4.111483], [5.118039, 0.283964, 13.333353], [5.544544, 3.239645, 12.146206], [3.872486, 1.241428, 11.227823], [7.032392, 4.252709, 10.218925], [5.45159, 2.248726, 9.240992], [3.865064, 0.257018, 8.257065], [7.053285, 3.255307, 7.280207], [5.443704, 1.264608, 6.334952], [5.549426, 4.261455, 5.327782], [6.271156, 8.216896, 14.528275], [7.941597, 6.224798, 15.44612], [7.93446, 9.232207, 16.450838], [6.361876, 7.225153, 17.452926], [4.780288, 5.251962, 18.419443], [7.933427, 8.214566, 0.982134], [6.366244, 6.24591, 1.992077], [6.267076, 9.211025, 2.896505], [8.273613, 7.200519, 4.109683], [6.694841, 5.274433, 13.334997], [7.118527, 8.216896, 12.14172], [5.448086, 6.224798, 11.223873], [8.607435, 9.231647, 10.218698], [7.027808, 7.225153, 9.217069], [5.451577, 5.248598, 8.24485], [8.607039, 8.213222, 7.238689], [7.023438, 6.24591, 6.230888], [7.122608, 9.211025, 5.326462], [7.84514, 3.239645, 14.523789], [0.063897, 1.241428, 15.442171], [0.055017, 4.253192, 16.452642], [7.938094, 2.248726, 17.429003], [6.360979, 0.263015, 18.407947], [0.05238, 3.244904, 0.979857], [7.945978, 1.264608, 1.888014], [7.840258, 4.261455, 2.895185], [0.412027, 2.217636, 4.133272], [8.271644, 0.283964, 13.336642], [8.698241, 3.23827, 12.14579], [7.02456, 1.242803, 11.232701], [0.731385, 4.254574, 10.221002], [8.60992, 2.24712, 9.240005], [7.028705, 0.263015, 8.262048], [0.740829, 3.242243, 7.248597], [8.637083, 1.257324, 6.294037], [8.710902, 4.264416, 5.323539], [-0.028836, 8.217008, 14.531322], [1.638655, 6.22311, 15.447819], [1.632845, 9.229434, 16.442585], [0.060204, 7.225475, 17.457787], [7.938106, 5.248598, 18.425145], [1.630527, 8.230719, 0.98489], [0.061442, 6.24883, 1.996645], [-0.037397, 9.236666, 2.908214], [1.968191, 7.199361, 4.111483], [0.393828, 5.273237, 13.336554], [0.816191, 8.218247, 12.138399], [8.601034, 6.224658, 11.226319], [2.303536, 9.229434, 10.227409], [0.72764, 7.225638, 9.21202], [8.609396, 5.251962, 8.250552], [2.305855, 8.230719, 7.238076], [0.72048, 6.236349, 6.223323], [0.821065, 9.228586, 5.30488]]}, "relaxed_by_dft_angstrom": {"symbols": ["Mo", "Mo", "Mo", "Mo", "Mo", "Mo", "Mo", "Mo", "Mo", "Mo", "Mo", "Mo", "Mo", "Mo", "Mo", "Mo", "Mo", "Mo", "Mo", "Mo", "Mo", "Mo", "Mo", "Mo", "Mo", "Mo", "Mo", "Mo", "Mo", "Mo", "Mo", "Mo", "Mo", "Mo", "Mo", "Mo", "Mo", "Mo", "Mo", "Mo", "Mo", "Mo", "Mo", "Mo", "Sb", "Mo", "Mo", "Mo", "Mo", "Mo", "Mo", "Mo", "Mo", "Mo", "Mo", "Mo", "Mo", "Mo", "Mo", "Mo", "Mo", "Mo", "Mo", "Mo", "Mo", "Mo", "Mo", "Mo", "Mo", "Mo", "Mo", "Mo", "Mo", "Mo", "Mo", "Mo", "Mo", "Mo", "Mo", "Mo", "Mo", "Mo", "Mo", "Mo", "Mo", "Mo", "Mo", "Mo", "Mo", "Mo", "Mo", "Mo", "Mo", "Mo", "Mo", "Mo", "Mo", "Mo", "Mo", "Mo", "Mo", "Mo", "Mo", "Mo", "Mo", "Mo", "Mo", "Mo"], "cell": [[9.4533, 0.0, 0.0], [0.0, 9.964653, 0.0], [0.0, 0.0, 18.447028]], "positions": [[1.542412, 3.238394, 14.523566], [3.217208, 1.237816, 15.445565], [3.205458, 4.253355, 16.447111], [1.636817, 2.244552, 17.446631], [0.075266, 0.255491, 18.404667], [3.194676, 3.246845, 0.971186], [1.644081, 1.269593, 1.993327], [1.540241, 4.251112, 2.91164], [3.516519, 2.224223, 4.087473], [1.968191, 0.287734, 13.334997], [2.393971, 3.238394, 12.146428], [0.719175, 1.237816, 11.224429], [3.878497, 4.250167, 10.219365], [2.299566, 2.244552, 9.223363], [0.723568, 0.262932, 8.241397], [3.882681, 3.234391, 7.240473], [2.292302, 1.269593, 6.22964], [2.396142, 4.251112, 5.311327], [3.1176, 8.217484, 14.530473], [4.793827, 6.221218, 15.44732], [4.783621, 9.229761, 16.449105], [3.211462, 7.226527, 17.459305], [1.633262, 5.246559, 18.433185], [4.788447, 8.215084, 0.987995], [3.229099, 6.238281, 1.998266], [3.131515, 9.231795, 2.923654], [5.106255, 7.209597, 4.102009], [3.544327, 5.277689, 13.33376], [3.967784, 8.218125, 12.143277], [2.294389, 6.220537, 11.222714], [5.456509, 9.230721, 10.223326], [3.875495, 7.221672, 9.216111], [2.303121, 5.246559, 8.23681], [5.452488, 8.216493, 7.239019], [3.868916, 6.244426, 6.232214], [3.953319, 9.237272, 5.323642], [4.692281, 3.241954, 14.521795], [6.368466, 1.242241, 15.435269], [6.359677, 4.251592, 16.451093], [4.783868, 2.247293, 17.429594], [3.212815, 0.262932, 18.428597], [6.336321, 3.251999, 0.952698], [4.772887, 1.267969, 1.930937], [4.685476, 4.260664, 2.902012], [6.694841, 2.059706, 4.111483], [5.118336, 0.287471, 13.333063], [5.544734, 3.242092, 12.148282], [3.867155, 1.24061, 11.229424], [7.030006, 4.251592, 10.218902], [5.447822, 2.246349, 9.243392], [3.861117, 0.255491, 8.265327], [7.053361, 3.251999, 7.270269], [5.428954, 1.256149, 6.334997], [5.526577, 4.257871, 5.337433], [6.267189, 8.216813, 14.525102], [7.945577, 6.224846, 15.446021], [7.933174, 9.230721, 16.446669], [6.363597, 7.225283, 17.452338], [4.782521, 5.254536, 18.421103], [7.937194, 8.216493, 0.983947], [6.378504, 6.243947, 1.995757], [6.27823, 9.211014, 2.900209], [8.283428, 7.209597, 4.120957], [6.694841, 5.276059, 13.334997], [7.122494, 8.216813, 12.144892], [5.444106, 6.224846, 11.223974], [8.606062, 9.229761, 10.22089], [7.026085, 7.225283, 9.217657], [5.449975, 5.250724, 8.247195], [8.601236, 8.215084, 7.234972], [7.011179, 6.243947, 6.227209], [7.111453, 9.211014, 5.322757], [7.844949, 3.242092, 14.521712], [0.069228, 1.24061, 15.440571], [0.057885, 4.250167, 16.450629], [7.941861, 2.246349, 17.426602], [6.367932, 0.259895, 18.403586], [0.053702, 3.234391, 0.982494], [7.960729, 1.256149, 1.887969], [7.863106, 4.257871, 2.885534], [0.419864, 2.224223, 4.135494], [8.271347, 0.287471, 13.336932], [8.697402, 3.241954, 12.148199], [7.021216, 1.242241, 11.234725], [0.730924, 4.253355, 10.222883], [8.605814, 2.247293, 9.2404], [7.021751, 0.259895, 8.266409], [0.741706, 3.246845, 7.251781], [8.616796, 1.267969, 6.292029], [8.704206, 4.260664, 5.320955], [-0.031401, 8.218125, 14.526717], [1.641994, 6.220537, 15.44728], [1.632276, 9.229717, 16.443402], [0.060888, 7.221672, 17.453883], [7.939708, 5.250724, 18.422799], [1.633859, 8.229537, 0.987594], [0.067467, 6.244426, 1.990752], [-0.016936, 9.237272, 2.899324], [1.968191, 7.199951, 4.111483], [0.392056, 5.277689, 13.336235], [0.818783, 8.217484, 12.139521], [8.595856, 6.221218, 11.222675], [2.304107, 9.229717, 10.226592], [0.724921, 7.226527, 9.210689], [8.607162, 5.254536, 8.248891], [2.302524, 8.229537, 7.235372], [0.707284, 6.238281, 6.224701], [0.804868, 9.231795, 5.299313]]}}, {"cell": "Σ5(310) tilt boundary with one Sb", "site": "in place of one Mo, 0.1 Å from site 2, with like sites only 2.54 Å apart, 13 neighbours at 2.62–3.43 Å and the next at 3.98", "energy_from_the_grain_eV": -0.688, "k_mesh": [4, 3, 2], "energy_eV": -538010.1858411374, "stress_GPa": [[2.8443, -0.0129, 0.1175], [-0.0129, 1.5026, 0.1158], [0.1175, 0.1158, -0.5872]], "total_site_moment_bohr_magnetons": 0.0, "start_made_by": "relaxation in the learned potential PET-OMat", "start_angstrom": {"symbols": ["Mo", "Mo", "Mo", "Mo", "Mo", "Mo", "Mo", "Mo", "Mo", "Mo", "Mo", "Mo", "Mo", "Mo", "Mo", "Mo", "Mo", "Mo", "Mo", "Mo", "Mo", "Mo", "Mo", "Mo", "Mo", "Mo", "Mo", "Mo", "Mo", "Mo", "Mo", "Mo", "Mo", "Mo", "Mo", "Mo", "Mo", "Mo", "Mo", "Mo", "Mo", "Mo", "Mo", "Mo", "Mo", "Mo", "Mo", "Mo", "Mo", "Mo", "Mo", "Mo", "Mo", "Mo", "Mo", "Mo", "Mo", "Mo", "Mo", "Mo", "Mo", "Sb", "Mo", "Mo", "Mo", "Mo", "Mo", "Mo", "Mo", "Mo", "Mo", "Mo", "Mo", "Mo", "Mo", "Mo", "Mo", "Mo", "Mo", "Mo", "Mo", "Mo", "Mo", "Mo", "Mo", "Mo", "Mo", "Mo", "Mo", "Mo", "Mo", "Mo", "Mo", "Mo", "Mo", "Mo", "Mo", "Mo", "Mo", "Mo", "Mo", "Mo", "Mo", "Mo", "Mo", "Mo", "Mo", "Mo"], "cell": [[9.4533, 0.0, 0.0], [0.0, 9.964653, 0.0], [0.0, 0.0, 18.447028]], "positions": [[1.551446, 3.236698, 14.526033], [3.22254, 1.248535, 15.442194], [3.21823, 4.261664, 16.45203], [1.647527, 2.257035, 17.449294], [0.080008, 0.27844, 18.414338], [3.210749, 3.25861, 0.978408], [1.647354, 1.280196, 1.986697], [1.550943, 4.259685, 2.912618], [3.548268, 2.209228, 4.109383], [1.969177, 0.287239, 13.333122], [2.385765, 3.23248, 12.137602], [0.714578, 1.234457, 11.223187], [3.869705, 4.242661, 10.21518], [2.288863, 2.232957, 9.21377], [0.713428, 0.253578, 8.241905], [3.864437, 3.227419, 7.238319], [2.279186, 1.252676, 6.224386], [2.380401, 4.235201, 5.310928], [3.131566, 8.225604, 14.534212], [4.798024, 6.228704, 15.443675], [4.791537, 9.242989, 16.444321], [3.215568, 7.231312, 17.448722], [1.646202, 5.27096, 18.422173], [4.776155, 8.223883, 0.950685], [3.224629, 6.258151, 1.992984], [3.099648, 9.24748, 2.93275], [5.103845, 7.118977, 4.168997], [3.542702, 5.271188, 13.336328], [3.963822, 8.21354, 12.14446], [2.289848, 6.217536, 11.219003], [5.445951, 9.22691, 10.223789], [3.863996, 7.214813, 9.221712], [2.289188, 5.231257, 8.242267], [5.438191, 8.209144, 7.260187], [3.86017, 6.228274, 6.238418], [3.919288, 9.210981, 5.343034], [4.701544, 3.2414, 14.523932], [6.371606, 1.24304, 15.459162], [6.36842, 4.259472, 16.449642], [4.794572, 2.261518, 17.438414], [3.221852, 0.274794, 18.42434], [6.369022, 3.269776, 0.976494], [4.773296, 1.324419, 1.94001], [4.69694, 4.26484, 2.914372], [6.695486, 2.220314, 4.108868], [5.120556, 0.290152, 13.333386], [5.535786, 3.234335, 12.137111], [3.863839, 1.236545, 11.225514], [7.022608, 4.242626, 10.215937], [5.440354, 2.234253, 9.217247], [3.863879, 0.255503, 8.250039], [7.018548, 3.221043, 7.24374], [5.423945, 1.259132, 6.242733], [5.534512, 4.229498, 5.307165], [6.279246, 8.22501, 14.529061], [7.947822, 6.227858, 15.440979], [7.94715, 9.244866, 16.436195], [6.371016, 7.232589, 17.444097], [4.79779, 5.254221, 18.428807], [7.983535, 8.213768, 0.921376], [6.382875, 6.256266, 1.997918], [6.316781, 9.260592, 2.929478], [8.307947, 7.159306, 4.144101], [6.695066, 5.268735, 13.331956], [7.115672, 8.21112, 12.141538], [5.440081, 6.217522, 11.223029], [8.598831, 9.224399, 10.220347], [7.0169, 7.214557, 9.220957], [5.443167, 5.233239, 8.239541], [8.596573, 8.205516, 7.256001], [7.013329, 6.222417, 6.236511], [7.083999, 9.221095, 5.427956], [7.85068, 3.239118, 14.52255], [0.069548, 1.24838, 15.43811], [0.066457, 4.261183, 16.451021], [7.95246, 2.260929, 17.437314], [6.378594, 0.274673, 18.422422], [0.075024, 3.25614, 0.978565], [7.987972, 1.325162, 1.942479], [7.853401, 4.259994, 2.915067], [0.396444, 2.209274, 4.114967], [8.272183, 0.284077, 13.332283], [8.688362, 3.229203, 12.136817], [7.015554, 1.238134, 11.232751], [0.720092, 4.240742, 10.213076], [8.591985, 2.233045, 9.215588], [7.016761, 0.257012, 8.266973], [0.716931, 3.225567, 7.235696], [8.581345, 1.249062, 6.234458], [8.678514, 4.234447, 5.313346], [-0.020621, 8.222071, 14.53362], [1.6486, 6.225681, 15.423261], [1.644224, 9.241549, 16.454244], [0.077317, 7.232534, 17.447972], [7.947796, 5.249418, 18.424921], [1.651945, 8.234965, 0.989037], [0.078853, 6.252855, 1.986275], [0.000174, 9.24065, 2.895744], [1.968901, 7.184082, 4.1196], [0.393023, 5.266033, 13.333579], [0.814661, 8.211546, 12.14296], [8.592966, 6.215981, 11.222087], [2.294394, 9.224512, 10.218792], [0.716818, 7.21103, 9.222579], [8.593804, 5.233641, 8.239558], [2.288112, 8.209546, 7.239471], [0.709049, 6.231533, 6.22529], [0.793967, 9.218826, 5.314594]]}, "relaxed_by_dft_angstrom": {"symbols": ["Mo", "Mo", "Mo", "Mo", "Mo", "Mo", "Mo", "Mo", "Mo", "Mo", "Mo", "Mo", "Mo", "Mo", "Mo", "Mo", "Mo", "Mo", "Mo", "Mo", "Mo", "Mo", "Mo", "Mo", "Mo", "Mo", "Mo", "Mo", "Mo", "Mo", "Mo", "Mo", "Mo", "Mo", "Mo", "Mo", "Mo", "Mo", "Mo", "Mo", "Mo", "Mo", "Mo", "Mo", "Mo", "Mo", "Mo", "Mo", "Mo", "Mo", "Mo", "Mo", "Mo", "Mo", "Mo", "Mo", "Mo", "Mo", "Mo", "Mo", "Mo", "Sb", "Mo", "Mo", "Mo", "Mo", "Mo", "Mo", "Mo", "Mo", "Mo", "Mo", "Mo", "Mo", "Mo", "Mo", "Mo", "Mo", "Mo", "Mo", "Mo", "Mo", "Mo", "Mo", "Mo", "Mo", "Mo", "Mo", "Mo", "Mo", "Mo", "Mo", "Mo", "Mo", "Mo", "Mo", "Mo", "Mo", "Mo", "Mo", "Mo", "Mo", "Mo", "Mo", "Mo", "Mo", "Mo", "Mo"], "cell": [[9.4533, 0.0, 0.0], [0.0, 9.964653, 0.0], [0.0, 0.0, 18.447028]], "positions": [[1.547469, 3.234113, 14.522534], [3.219565, 1.247991, 15.443617], [3.213241, 4.256724, 16.45059], [1.640833, 2.253676, 17.44936], [0.080137, 0.274982, 18.408816], [3.205621, 3.254462, 0.976422], [1.647344, 1.275398, 1.988071], [1.546913, 4.257739, 2.911916], [3.561232, 2.210369, 4.11339], [1.968329, 0.290365, 13.329628], [2.384166, 3.238501, 12.138348], [0.712226, 1.236809, 11.224135], [3.87294, 4.24322, 10.216899], [2.291839, 2.233892, 9.216026], [0.719587, 0.257555, 8.244388], [3.87155, 3.227957, 7.238192], [2.280658, 1.257657, 6.226803], [2.394926, 4.241469, 5.305626], [3.131106, 8.22598, 14.536042], [4.798202, 6.225232, 15.443867], [4.784027, 9.242843, 16.434646], [3.210838, 7.22899, 17.445654], [1.641371, 5.264836, 18.42341], [4.760293, 8.221028, 0.939558], [3.219467, 6.251895, 1.991177], [3.103967, 9.240505, 2.932348], [5.100509, 7.129008, 4.177792], [3.537801, 5.273829, 13.337711], [3.975438, 8.212067, 12.14962], [2.290547, 6.216083, 11.218294], [5.449986, 9.229018, 10.227177], [3.869881, 7.218559, 9.222248], [2.291115, 5.234047, 8.246235], [5.447766, 8.212408, 7.255457], [3.862181, 6.227346, 6.243138], [3.910368, 9.207628, 5.343923], [4.697341, 3.241014, 14.518508], [6.370443, 1.242143, 15.458099], [6.363204, 4.253391, 16.446818], [4.78834, 2.25966, 17.435475], [3.210828, 0.275157, 18.420522], [6.362471, 3.266614, 0.978807], [4.769912, 1.32263, 1.944546], [4.703264, 4.265656, 2.911705], [6.703731, 2.221745, 4.114444], [5.118203, 0.295261, 13.333389], [5.535522, 3.23793, 12.137005], [3.862432, 1.235977, 11.227851], [7.025951, 4.242816, 10.215065], [5.445794, 2.236704, 9.219096], [3.867087, 0.257513, 8.252707], [7.026487, 3.22722, 7.240452], [5.417925, 1.264057, 6.251132], [5.542069, 4.226861, 5.304167], [6.276928, 8.223471, 14.525604], [7.947482, 6.225361, 15.440972], [7.938817, 9.243592, 16.433322], [6.366391, 7.223173, 17.438234], [4.796011, 5.250045, 18.426115], [7.97498, 8.210019, 0.922587], [6.385326, 6.262978, 1.990588], [6.332565, 9.252509, 2.919428], [8.307723, 7.175893, 4.147573], [6.691784, 5.266777, 13.334736], [7.122126, 8.21277, 12.145185], [5.441602, 6.217098, 11.222373], [8.603115, 9.22476, 10.225937], [7.020583, 7.21788, 9.221096], [5.445648, 5.236933, 8.241759], [8.598801, 8.213889, 7.253695], [7.012173, 6.226327, 6.241818], [7.079937, 9.238922, 5.425621], [7.845667, 3.236119, 14.519139], [0.069974, 1.246259, 15.439478], [0.060893, 4.254039, 16.453394], [7.946435, 2.257922, 17.438437], [6.370204, 0.266962, 18.427266], [0.066196, 3.247755, 0.982229], [7.989958, 1.307224, 1.940516], [7.841091, 4.252101, 2.917094], [0.398175, 2.218601, 4.121704], [8.270992, 0.289791, 13.333015], [8.688671, 3.229684, 12.137126], [7.014718, 1.237505, 11.231938], [0.7228, 4.243703, 10.213874], [8.595717, 2.234561, 9.217445], [7.023438, 0.25973, 8.267636], [0.720424, 3.230476, 7.23232], [8.581632, 1.253776, 6.23202], [8.688306, 4.249869, 5.305157], [-0.027467, 8.220334, 14.532547], [1.648993, 6.225863, 15.424051], [1.637735, 9.238606, 16.449369], [0.073113, 7.226987, 17.442499], [7.94313, 5.248851, 18.427038], [1.646263, 8.2317, 0.985395], [0.079392, 6.2429, 1.991236], [0.010443, 9.225611, 2.895623], [1.980292, 7.184066, 4.120915], [0.38743, 5.263673, 13.333417], [0.822108, 8.212933, 12.147118], [8.59388, 6.214444, 11.221996], [2.299665, 9.222528, 10.224578], [0.719838, 7.215749, 9.222135], [8.594899, 5.236032, 8.239192], [2.291896, 8.212232, 7.239286], [0.711899, 6.239243, 6.231181], [0.798533, 9.222041, 5.315276]]}}, {"cell": "Σ5(310) tilt boundary with one Sb", "site": "in place of one Mo, 0.1 Å from site 3, 13 neighbours at 2.73–3.20 Å and the next at 3.98", "energy_from_the_grain_eV": -0.355, "k_mesh": [4, 3, 2], "energy_eV": -538009.8574280434, "stress_GPa": [[2.8525, -0.036, 0.124], [-0.036, 1.3777, -0.0017], [0.124, -0.0017, -0.4376]], "total_site_moment_bohr_magnetons": 0.0, "start_made_by": "relaxation in the learned potential PET-OMat", "start_angstrom": {"symbols": ["Mo", "Mo", "Mo", "Mo", "Mo", "Mo", "Mo", "Mo", "Mo", "Mo", "Mo", "Mo", "Mo", "Mo", "Mo", "Mo", "Mo", "Mo", "Mo", "Mo", "Mo", "Mo", "Mo", "Mo", "Mo", "Mo", "Mo", "Mo", "Mo", "Mo", "Mo", "Mo", "Mo", "Mo", "Mo", "Mo", "Mo", "Mo", "Mo", "Mo", "Mo", "Mo", "Sb", "Mo", "Mo", "Mo", "Mo", "Mo", "Mo", "Mo", "Mo", "Mo", "Mo", "Mo", "Mo", "Mo", "Mo", "Mo", "Mo", "Mo", "Mo", "Mo", "Mo", "Mo", "Mo", "Mo", "Mo", "Mo", "Mo", "Mo", "Mo", "Mo", "Mo", "Mo", "Mo", "Mo", "Mo", "Mo", "Mo", "Mo", "Mo", "Mo", "Mo", "Mo", "Mo", "Mo", "Mo", "Mo", "Mo", "Mo", "Mo", "Mo", "Mo", "Mo", "Mo", "Mo", "Mo", "Mo", "Mo", "Mo", "Mo", "Mo", "Mo", "Mo", "Mo", "Mo", "Mo", "Mo"], "cell": [[9.4533, 0.0, 0.0], [0.0, 9.964653, 0.0], [0.0, 0.0, 18.447028]], "positions": [[1.550555, 3.236761, 14.527365], [3.220213, 1.242512, 15.436895], [3.214496, 4.255667, 16.441607], [1.641228, 2.245358, 17.449146], [0.06841, 0.265456, 18.429486], [3.190772, 3.275582, 0.952689], [1.639465, 1.259047, 1.99396], [1.549029, 4.25219, 2.914473], [3.512455, 2.2471, 4.220054], [1.967502, 0.284828, 13.337297], [2.387547, 3.232856, 12.139129], [0.71461, 1.240106, 11.222989], [3.871659, 4.25001, 10.218827], [2.29116, 2.24161, 9.21694], [0.712417, 0.258502, 8.243358], [3.867395, 3.238878, 7.247693], [2.282918, 1.265668, 6.242218], [2.368378, 4.255047, 5.321963], [3.124078, 8.217747, 14.52731], [4.793909, 6.223468, 15.44101], [4.791927, 9.232974, 16.448061], [3.219005, 7.220218, 17.449659], [1.642476, 5.246595, 18.426887], [4.787121, 8.21087, 0.980816], [3.225314, 6.238515, 1.9973], [3.078605, 9.178412, 2.935436], [5.113622, 7.166066, 4.107889], [3.544766, 5.266802, 13.331575], [3.96126, 8.217489, 12.136823], [2.291325, 6.221823, 11.22329], [5.446987, 9.232349, 10.213656], [3.86717, 7.224274, 9.215292], [2.291972, 5.244695, 8.243648], [5.44768, 8.218975, 7.236342], [3.863025, 6.243419, 6.237119], [3.952529, 9.220103, 5.321594], [4.704088, 3.231074, 14.540956], [6.372634, 1.242327, 15.436975], [6.368432, 4.257191, 16.436816], [4.795429, 2.242075, 17.457694], [3.199585, 0.245011, 18.404695], [6.409044, 3.293827, 0.941259], [4.822812, 1.287787, 2.054807], [4.716167, 4.263944, 2.898369], [6.752715, 2.25397, 4.163006], [5.118237, 0.287048, 13.333162], [5.538456, 3.234366, 12.138021], [3.866336, 1.240175, 11.221841], [7.020972, 4.249867, 10.216255], [5.442331, 2.241873, 9.211456], [3.866472, 0.260907, 8.241345], [7.016318, 3.240278, 7.239489], [5.438411, 1.26326, 6.230415], [5.533027, 4.258339, 5.313207], [6.274672, 8.21869, 14.52637], [7.94469, 6.224384, 15.446029], [7.948216, 9.231722, 16.450323], [6.371663, 7.22278, 17.447941], [4.794691, 5.262882, 18.420933], [7.946927, 8.213846, 0.978804], [6.377741, 6.246048, 1.988576], [6.313076, 9.158655, 2.933648], [8.273596, 7.19064, 4.110164], [6.694157, 5.268242, 13.330743], [7.111906, 8.217904, 12.135849], [5.441395, 6.223849, 11.221764], [8.596797, 9.232906, 10.211826], [7.01751, 7.224668, 9.212922], [5.442429, 5.242931, 8.240817], [8.59784, 8.218653, 7.235638], [7.015202, 6.246542, 6.229593], [7.112485, 9.232663, 5.307699], [7.852248, 3.236784, 14.525733], [0.069881, 1.238736, 15.445257], [0.066118, 4.252079, 16.450809], [7.953605, 2.243943, 17.445871], [6.394485, 0.248074, 18.401213], [0.071435, 3.242469, 0.983406], [7.962259, 1.26778, 1.998496], [7.865358, 4.261504, 2.910038], [0.40149, 2.215193, 4.113238], [8.268213, 0.286532, 13.335347], [8.688804, 3.234605, 12.136279], [7.016448, 1.24084, 11.220945], [0.719406, 4.249754, 10.217008], [8.591394, 2.24199, 9.215101], [7.016585, 0.263043, 8.237012], [0.712325, 3.236911, 7.246546], [8.593044, 1.263808, 6.232509], [8.689259, 4.250707, 5.311499], [-0.032051, 8.212915, 14.509578], [1.642651, 6.225475, 15.446791], [1.638851, 9.233015, 16.454059], [0.070213, 7.23925, 17.445321], [7.951156, 5.247103, 18.4234], [1.638387, 8.214458, 0.984937], [0.073179, 6.246636, 1.990908], [-0.024451, 9.229665, 2.91032], [1.957377, 7.174045, 4.116277], [0.392853, 5.2677, 13.331749], [0.810583, 8.216467, 12.134852], [8.592181, 6.223439, 11.221724], [2.296512, 9.231972, 10.212863], [0.714912, 7.22472, 9.217099], [8.592321, 5.244712, 8.239255], [2.293428, 8.218891, 7.236183], [0.707039, 6.250106, 6.245209], [0.806834, 9.230192, 5.306073]]}, "relaxed_by_dft_angstrom": {"symbols": ["Mo", "Mo", "Mo", "Mo", "Mo", "Mo", "Mo", "Mo", "Mo", "Mo", "Mo", "Mo", "Mo", "Mo", "Mo", "Mo", "Mo", "Mo", "Mo", "Mo", "Mo", "Mo", "Mo", "Mo", "Mo", "Mo", "Mo", "Mo", "Mo", "Mo", "Mo", "Mo", "Mo", "Mo", "Mo", "Mo", "Mo", "Mo", "Mo", "Mo", "Mo", "Mo", "Sb", "Mo", "Mo", "Mo", "Mo", "Mo", "Mo", "Mo", "Mo", "Mo", "Mo", "Mo", "Mo", "Mo", "Mo", "Mo", "Mo", "Mo", "Mo", "Mo", "Mo", "Mo", "Mo", "Mo", "Mo", "Mo", "Mo", "Mo", "Mo", "Mo", "Mo", "Mo", "Mo", "Mo", "Mo", "Mo", "Mo", "Mo", "Mo", "Mo", "Mo", "Mo", "Mo", "Mo", "Mo", "Mo", "Mo", "Mo", "Mo", "Mo", "Mo", "Mo", "Mo", "Mo", "Mo", "Mo", "Mo", "Mo", "Mo", "Mo", "Mo", "Mo", "Mo", "Mo", "Mo", "Mo"], "cell": [[9.4533, 0.0, 0.0], [0.0, 9.964653, 0.0], [0.0, 0.0, 18.447028]], "positions": [[1.549402, 3.239386, 14.526509], [3.221424, 1.24078, 15.431639], [3.215693, 4.255341, 16.437153], [1.636206, 2.246007, 17.440837], [0.071069, 0.272554, 18.432627], [3.181513, 3.285476, 0.941779], [1.659819, 1.266841, 1.991239], [1.548621, 4.256156, 2.921135], [3.524413, 2.242124, 4.23585], [1.965621, 0.280528, 13.338208], [2.387397, 3.232299, 12.141429], [0.711183, 1.239585, 11.225703], [3.870547, 4.247349, 10.221906], [2.291073, 2.241015, 9.21619], [0.71077, 0.258985, 8.246879], [3.867388, 3.236466, 7.248477], [2.274658, 1.263015, 6.2397], [2.369274, 4.254555, 5.323155], [3.123875, 8.210999, 14.524708], [4.79378, 6.220295, 15.442088], [4.790082, 9.226939, 16.439842], [3.224606, 7.2233, 17.45148], [1.638961, 5.248464, 18.42472], [4.787393, 8.22578, 0.984793], [3.233272, 6.238738, 1.999636], [3.099244, 9.189275, 2.942462], [5.123194, 7.159872, 4.116679], [3.544953, 5.26581, 13.328224], [3.959067, 8.218096, 12.139245], [2.28646, 6.220881, 11.224198], [5.446686, 9.230485, 10.214966], [3.865172, 7.221584, 9.217009], [2.289645, 5.243385, 8.243907], [5.447707, 8.216831, 7.241745], [3.861507, 6.245415, 6.241974], [3.941476, 9.208312, 5.334642], [4.699386, 3.229646, 14.535784], [6.373138, 1.243625, 15.428576], [6.36729, 4.257146, 16.431333], [4.799294, 2.24116, 17.454035], [3.18805, 0.243577, 18.390976], [6.404693, 3.299963, 0.935638], [4.832147, 1.28658, 2.039249], [4.737872, 4.252066, 2.89279], [6.743937, 2.252184, 4.164955], [5.116047, 0.282705, 13.330655], [5.540874, 3.233192, 12.138333], [3.863001, 1.237866, 11.225025], [7.020587, 4.248212, 10.218356], [5.441268, 2.241338, 9.211077], [3.864463, 0.261884, 8.245973], [7.017862, 3.243335, 7.239727], [5.427214, 1.261138, 6.228762], [5.524068, 4.268365, 5.315226], [6.270991, 8.216548, 14.524007], [7.943028, 6.221695, 15.448682], [7.947113, 9.228193, 16.446206], [6.374896, 7.221359, 17.448022], [4.796853, 5.268447, 18.423211], [7.952205, 8.206432, 0.984359], [6.38085, 6.248633, 1.98488], [6.329472, 9.157117, 2.936963], [8.268665, 7.195754, 4.111624], [6.69277, 5.268364, 13.328741], [7.112641, 8.220901, 12.140501], [5.437866, 6.223107, 11.223184], [8.594874, 9.233093, 10.214655], [7.017065, 7.225334, 9.215079], [5.442777, 5.243091, 8.243048], [8.595146, 8.216731, 7.240739], [7.012266, 6.248817, 6.231638], [7.10887, 9.244101, 5.309595], [7.849993, 3.239067, 14.52547], [0.071885, 1.238029, 15.445915], [0.064965, 4.251777, 16.448605], [7.957009, 2.242649, 17.438077], [6.408464, 0.245456, 18.384325], [0.069452, 3.242009, 0.985284], [7.958188, 1.264714, 1.995941], [7.866919, 4.26008, 2.91684], [0.400283, 2.213613, 4.113757], [8.261738, 0.292622, 13.341772], [8.689184, 3.235456, 12.137664], [7.013343, 1.238771, 11.219395], [0.717675, 4.249935, 10.219961], [8.59056, 2.241892, 9.217116], [7.014199, 0.264481, 8.237603], [0.7133, 3.237947, 7.247298], [8.584428, 1.26866, 6.235636], [8.695397, 4.250552, 5.307809], [-0.031387, 8.209945, 14.506188], [1.642791, 6.221879, 15.44917], [1.633994, 9.232593, 16.44558], [0.074651, 7.240291, 17.44616], [7.953486, 5.24563, 18.419433], [1.642251, 8.211621, 0.990471], [0.078132, 6.24587, 1.987916], [-0.010861, 9.230362, 2.911807], [1.958636, 7.183962, 4.110639], [0.392399, 5.268173, 13.327086], [0.806625, 8.21675, 12.138442], [8.587725, 6.222468, 11.221207], [2.295104, 9.231797, 10.213713], [0.711908, 7.223495, 9.218596], [8.590856, 5.244252, 8.239776], [2.289179, 8.219572, 7.239569], [0.70769, 6.248485, 6.242661], [0.800924, 9.229331, 5.310889]]}}, {"cell": "clean Σ5(210) tilt boundary", "k_mesh": [4, 5, 2], "energy_eV": -417259.3642981963, "stress_GPa": [[2.1112, -0.0, -0.0], [-0.0, 2.8849, 0.6803], [-0.0, 0.6803, 0.0646]], "total_site_moment_bohr_magnetons": 0.0, "start_made_by": "relaxation in the learned potential PET-OMat", "start_angstrom": {"symbols": ["Mo", "Mo", "Mo", "Mo", "Mo", "Mo", "Mo", "Mo", "Mo", "Mo", "Mo", "Mo", "Mo", "Mo", "Mo", "Mo", "Mo", "Mo", "Mo", "Mo", "Mo", "Mo", "Mo", "Mo", "Mo", "Mo", "Mo", "Mo", "Mo", "Mo", "Mo", "Mo", "Mo", "Mo", "Mo", "Mo", "Mo", "Mo", "Mo", "Mo", "Mo", "Mo", "Mo", "Mo", "Mo", "Mo", "Mo", "Mo", "Mo", "Mo", "Mo", "Mo", "Mo", "Mo", "Mo", "Mo", "Mo", "Mo", "Mo", "Mo", "Mo", "Mo", "Mo", "Mo", "Mo", "Mo", "Mo", "Mo", "Mo", "Mo", "Mo", "Mo", "Mo", "Mo", "Mo", "Mo", "Mo", "Mo", "Mo", "Mo", "Mo", "Mo", "Mo", "Mo"], "cell": [[9.4533, 0.0, 0.0], [0.0, 7.046074, -0.0], [0.0, -3.053299, 20.233088]], "positions": [[2.997783, 3.640136, 15.778866], [1.420515, 1.489416, 16.31053], [2.972782, -0.55738, 17.06934], [1.408091, 4.330616, 17.81642], [2.986838, 2.212335, 18.487894], [1.411616, 0.116367, 19.184777], [2.984653, -1.9943, 19.892651], [1.409103, 5.977842, 0.371061], [2.987166, 3.867176, 1.078935], [1.411288, 1.771207, 1.775817], [2.983641, -0.347074, 2.447291], [1.397232, 4.540922, 3.194372], [2.996065, 2.494126, 3.953182], [1.422233, 0.343406, 4.484846], [1.345103, -1.209489, 15.034734], [1.476311, 3.193314, 13.77445], [9.368434, 0.974636, 13.608447], [1.586668, -1.137845, 12.573951], [9.403434, 3.758377, 11.776877], [1.529087, 1.619054, 11.233586], [9.423526, -0.430827, 10.546249], [1.545776, 4.414369, 9.717463], [9.406837, 2.364488, 9.030125], [1.525684, 0.225165, 8.486834], [0.011118, 5.121387, 7.689761], [1.490684, 3.008906, 6.655264], [9.354061, 0.790228, 6.489261], [2.920653, 5.193031, 5.228978], [6.148883, 3.640136, 15.778866], [4.571615, 1.489416, 16.31053], [6.123882, -0.55738, 17.06934], [4.559191, 4.330616, 17.81642], [6.137938, 2.212335, 18.487894], [4.562716, 0.116367, 19.184777], [6.135753, -1.9943, 19.892651], [4.560203, 5.977842, 0.371061], [6.138266, 3.867176, 1.078935], [4.562388, 1.771207, 1.775817], [6.134741, -0.347074, 2.447291], [4.548332, 4.540922, 3.194372], [6.147165, 2.494126, 3.953182], [4.573333, 0.343406, 4.484846], [4.496203, -1.209489, 15.034734], [4.627411, 3.193314, 13.77445], [3.066234, 0.974636, 13.608447], [4.737768, -1.137845, 12.573951], [3.101234, 3.758377, 11.776877], [4.680187, 1.619054, 11.233586], [3.121326, -0.430827, 10.546249], [4.696876, 4.414369, 9.717463], [3.104637, 2.364488, 9.030125], [4.676784, 0.225165, 8.486834], [3.162218, 5.121387, 7.689761], [4.641784, 3.008906, 6.655264], [3.051861, 0.790228, 6.489261], [6.071753, 5.193031, 5.228978], [9.299983, 3.640136, 15.778866], [7.722715, 1.489416, 16.31053], [9.274982, -0.55738, 17.06934], [7.710291, 4.330616, 17.81642], [9.289038, 2.212335, 18.487894], [7.713816, 0.116367, 19.184777], [9.286853, -1.9943, 19.892651], [7.711303, 5.977842, 0.371061], [9.289366, 3.867176, 1.078935], [7.713488, 1.771207, 1.775817], [9.285841, -0.347074, 2.447291], [7.699432, 4.540922, 3.194372], [9.298265, 2.494126, 3.953182], [7.724433, 0.343406, 4.484846], [7.647303, -1.209489, 15.034734], [7.778511, 3.193314, 13.77445], [6.217334, 0.974636, 13.608447], [7.888868, -1.137845, 12.573951], [6.252334, 3.758377, 11.776877], [7.831287, 1.619054, 11.233586], [6.272426, -0.430827, 10.546249], [7.847976, 4.414369, 9.717463], [6.255737, 2.364488, 9.030125], [7.827884, 0.225165, 8.486834], [6.313318, 5.121387, 7.689761], [7.792884, 3.008906, 6.655264], [6.202961, 0.790228, 6.489261], [9.222853, 5.193031, 5.228978]]}, "relaxed_by_dft_angstrom": {"symbols": ["Mo", "Mo", "Mo", "Mo", "Mo", "Mo", "Mo", "Mo", "Mo", "Mo", "Mo", "Mo", "Mo", "Mo", "Mo", "Mo", "Mo", "Mo", "Mo", "Mo", "Mo", "Mo", "Mo", "Mo", "Mo", "Mo", "Mo", "Mo", "Mo", "Mo", "Mo", "Mo", "Mo", "Mo", "Mo", "Mo", "Mo", "Mo", "Mo", "Mo", "Mo", "Mo", "Mo", "Mo", "Mo", "Mo", "Mo", "Mo", "Mo", "Mo", "Mo", "Mo", "Mo", "Mo", "Mo", "Mo", "Mo", "Mo", "Mo", "Mo", "Mo", "Mo", "Mo", "Mo", "Mo", "Mo", "Mo", "Mo", "Mo", "Mo", "Mo", "Mo", "Mo", "Mo", "Mo", "Mo", "Mo", "Mo", "Mo", "Mo", "Mo", "Mo", "Mo", "Mo"], "cell": [[9.4533, 0.0, 0.0], [0.0, 7.046074, 0.0], [0.0, -3.053299, 20.233088]], "positions": [[2.954539, 3.603822, 15.80185], [1.395892, 1.450351, 16.31299], [2.915157, -0.58458, 17.067866], [1.364966, 4.325785, 17.814678], [2.950247, 2.198098, 18.488725], [1.375812, 0.106427, 19.184645], [2.944017, -1.994581, 19.902513], [1.368467, 5.978123, 0.361198], [2.951362, 3.877115, 1.079066], [1.374697, 1.785444, 1.774987], [2.940516, -0.342243, 2.449033], [1.339607, 4.568123, 3.195846], [2.971442, 2.533191, 3.950722], [1.378989, 0.37972, 4.461862], [1.226199, -1.214053, 15.004457], [1.498674, 3.257589, 13.785637], [9.393061, 1.011698, 13.588055], [1.709827, -1.13447, 12.574357], [9.481789, 3.753177, 11.771745], [1.596245, 1.622353, 11.228971], [9.508416, -0.436899, 10.548384], [1.630666, 4.420441, 9.715327], [9.473995, 2.361189, 9.034741], [1.604039, 0.230365, 8.491966], [0.134277, 5.118012, 7.689355], [1.515311, 2.971844, 6.675657], [9.376424, 0.725953, 6.478075], [2.801749, 5.197595, 5.259254], [6.105639, 3.603822, 15.80185], [4.546992, 1.450351, 16.31299], [6.066257, -0.58458, 17.067866], [4.516066, 4.325785, 17.814678], [6.101347, 2.198098, 18.488725], [4.526912, 0.106427, 19.184645], [6.095117, -1.994581, 19.902513], [4.519567, 5.978123, 0.361198], [6.102462, 3.877115, 1.079066], [4.525797, 1.785444, 1.774987], [6.091616, -0.342243, 2.449033], [4.490707, 4.568123, 3.195846], [6.122542, 2.533191, 3.950722], [4.530089, 0.37972, 4.461862], [4.377299, -1.214053, 15.004457], [4.649774, 3.257589, 13.785637], [3.090861, 1.011698, 13.588055], [4.860927, -1.13447, 12.574357], [3.179589, 3.753177, 11.771745], [4.747345, 1.622353, 11.228971], [3.206216, -0.436899, 10.548384], [4.781766, 4.420441, 9.715327], [3.171795, 2.361189, 9.034741], [4.755139, 0.230365, 8.491966], [3.285377, 5.118012, 7.689355], [4.666411, 2.971844, 6.675657], [3.074224, 0.725953, 6.478075], [5.952849, 5.197595, 5.259254], [9.256739, 3.603822, 15.80185], [7.698092, 1.450351, 16.31299], [9.217357, -0.58458, 17.067866], [7.667166, 4.325785, 17.814678], [9.252447, 2.198098, 18.488725], [7.678012, 0.106427, 19.184645], [9.246217, -1.994581, 19.902513], [7.670667, 5.978123, 0.361198], [9.253562, 3.877115, 1.079066], [7.676897, 1.785444, 1.774987], [9.242716, -0.342243, 2.449033], [7.641807, 4.568123, 3.195846], [9.273642, 2.533191, 3.950722], [7.681189, 0.37972, 4.461862], [7.528399, -1.214053, 15.004457], [7.800874, 3.257589, 13.785637], [6.241961, 1.011698, 13.588055], [8.012027, -1.13447, 12.574357], [6.330689, 3.753177, 11.771745], [7.898445, 1.622353, 11.228971], [6.357316, -0.436899, 10.548384], [7.932866, 4.420441, 9.715327], [6.322895, 2.361189, 9.034741], [7.906239, 0.230365, 8.491966], [6.436477, 5.118012, 7.689355], [7.817511, 2.971844, 6.675657], [6.225324, 0.725953, 6.478075], [9.103949, 5.197595, 5.259254]]}}, {"cell": "Σ5(210) tilt boundary with one Sb", "site": "in place of one Mo, 0.2 Å from site 3, 12 neighbours at 2.63–3.39 Å and the next at 3.84", "energy_from_the_grain_eV": -1.368, "k_mesh": [4, 5, 2], "energy_eV": -418791.48828249826, "stress_GPa": [[1.2313, -0.0302, 0.5509], [-0.0302, 2.0672, 0.6717], [0.5509, 0.6717, -1.9611]], "total_site_moment_bohr_magnetons": 0.0, "start_made_by": "relaxation in the learned potential PET-OMat", "start_angstrom": {"symbols": ["Mo", "Mo", "Mo", "Mo", "Mo", "Mo", "Mo", "Mo", "Mo", "Mo", "Mo", "Mo", "Mo", "Mo", "Mo", "Mo", "Mo", "Mo", "Mo", "Mo", "Mo", "Mo", "Mo", "Mo", "Mo", "Mo", "Mo", "Mo", "Mo", "Mo", "Mo", "Mo", "Mo", "Mo", "Mo", "Mo", "Mo", "Mo", "Mo", "Mo", "Mo", "Mo", "Mo", "Mo", "Mo", "Mo", "Mo", "Mo", "Mo", "Mo", "Mo", "Mo", "Mo", "Mo", "Mo", "Sb", "Mo", "Mo", "Mo", "Mo", "Mo", "Mo", "Mo", "Mo", "Mo", "Mo", "Mo", "Mo", "Mo", "Mo", "Mo", "Mo", "Mo", "Mo", "Mo", "Mo", "Mo", "Mo", "Mo", "Mo", "Mo", "Mo", "Mo", "Mo"], "cell": [[9.4533, 0.0, 0.0], [0.0, 7.046074, 0.0], [0.0, -3.053299, 20.233088]], "positions": [[2.993572, 3.648358, 15.790613], [1.433374, 1.492232, 16.315168], [2.973946, -0.536408, 17.060505], [1.414825, 4.371881, 17.804298], [2.995832, 2.249255, 18.481374], [1.422168, 0.154543, 19.16182], [2.993385, -1.937093, 19.886006], [1.417318, 6.041186, 0.331906], [2.992716, 3.925138, 1.053925], [1.421377, 1.847872, 1.760861], [2.987596, -0.283981, 2.421386], [1.400317, 4.64322, 3.11511], [3.01213, 2.580403, 3.958566], [1.414698, 0.457361, 4.439318], [1.338974, -1.20485, 15.01469], [1.480344, 3.21437, 13.793183], [9.352857, 0.955548, 13.55362], [1.581168, -1.188787, 12.575389], [9.424774, 3.693013, 11.794205], [1.525108, 1.564502, 11.238197], [9.423296, -0.495133, 10.554961], [1.542865, 4.357613, 9.72293], [9.404677, 2.291185, 9.04946], [1.536332, 0.159289, 8.487908], [-0.01718, 5.044047, 7.689039], [1.48264, 2.920294, 6.729737], [9.346718, 0.655817, 6.479303], [2.774036, 5.195143, 5.232853], [6.141348, 3.661659, 15.790936], [4.582952, 1.498362, 16.32756], [6.126967, -0.534629, 17.060158], [4.565963, 4.37602, 17.802748], [6.148027, 2.255911, 18.481978], [4.574923, 0.1583, 19.172362], [6.143968, -1.942648, 19.90062], [4.56531, 6.038216, 0.337508], [6.148818, 3.936744, 1.050079], [4.571601, 1.848818, 1.759111], [6.141475, -0.280458, 2.419599], [4.528288, 4.634623, 3.131757], [6.160024, 2.563022, 3.90975], [4.55428, 0.423741, 4.423423], [4.488881, -1.20136, 15.000955], [4.631032, 3.210562, 13.800867], [3.065723, 0.955548, 13.55362], [4.723034, -1.201056, 12.560117], [3.10119, 3.693013, 11.794205], [4.674895, 1.562539, 11.262284], [3.115734, -0.495133, 10.554961], [4.685248, 4.362361, 9.765168], [3.09884, 2.291185, 9.04946], [4.68358, 0.178349, 8.511656], [3.179516, 5.044047, 7.689039], [4.613293, 2.889029, 6.772554], [3.06727, 0.655817, 6.479303], [6.065624, 5.138581, 5.321482], [9.289124, 3.648358, 15.790613], [7.737096, 1.498362, 16.32756], [9.279989, -0.536408, 17.060505], [7.716987, 4.37602, 17.802748], [9.300222, 2.249255, 18.481374], [7.722713, 0.1583, 19.172362], [9.294551, -1.937093, 19.886006], [7.722626, 6.038216, 0.337508], [9.30492, 3.925138, 1.053925], [7.724453, 1.848818, 1.759111], [9.295354, -0.283981, 2.421386], [7.725646, 4.634623, 3.131757], [9.307918, 2.580403, 3.958566], [7.728416, 0.423741, 4.423423], [7.642367, -1.20136, 15.000955], [7.782957, 3.210562, 13.800867], [6.20929, 0.935877, 14.023742], [7.892602, -1.201056, 12.560117], [6.262982, 3.686475, 11.801993], [7.828621, 1.562539, 11.262284], [6.269515, -0.479639, 10.593483], [7.853783, 4.362361, 9.765168], [6.251758, 2.289818, 9.071304], [7.842385, 0.178349, 8.511656], [6.307818, 5.102593, 7.906178], [7.805287, 2.889029, 6.772554], [6.206994, 0.68282, 6.46842], [9.357212, 5.195143, 5.232853]]}, "relaxed_by_dft_angstrom": {"symbols": ["Mo", "Mo", "Mo", "Mo", "Mo", "Mo", "Mo", "Mo", "Mo", "Mo", "Mo", "Mo", "Mo", "Mo", "Mo", "Mo", "Mo", "Mo", "Mo", "Mo", "Mo", "Mo", "Mo", "Mo", "Mo", "Mo", "Mo", "Mo", "Mo", "Mo", "Mo", "Mo", "Mo", "Mo", "Mo", "Mo", "Mo", "Mo", "Mo", "Mo", "Mo", "Mo", "Mo", "Mo", "Mo", "Mo", "Mo", "Mo", "Mo", "Mo", "Mo", "Mo", "Mo", "Mo", "Mo", "Sb", "Mo", "Mo", "Mo", "Mo", "Mo", "Mo", "Mo", "Mo", "Mo", "Mo", "Mo", "Mo", "Mo", "Mo", "Mo", "Mo", "Mo", "Mo", "Mo", "Mo", "Mo", "Mo", "Mo", "Mo", "Mo", "Mo", "Mo", "Mo"], "cell": [[9.4533, 0.0, 0.0], [0.0, 7.046074, 0.0], [0.0, -3.053299, 20.233088]], "positions": [[2.948331, 3.667584, 15.784259], [1.388648, 1.51412, 16.314324], [2.927806, -0.522622, 17.051956], [1.370416, 4.381081, 17.796904], [2.958692, 2.257805, 18.477338], [1.390291, 0.164983, 19.161452], [2.95982, -1.933627, 19.88056], [1.38747, 6.048957, 0.330951], [2.96346, 3.927746, 1.051688], [1.401042, 1.848525, 1.75812], [2.965359, -0.284467, 2.424316], [1.391697, 4.637886, 3.125393], [3.001116, 2.582385, 3.957341], [1.413282, 0.449434, 4.434179], [1.239585, -1.188615, 15.019809], [1.477772, 3.196068, 13.780133], [9.367938, 0.940526, 13.575869], [1.697747, -1.212519, 12.592286], [9.468475, 3.677073, 11.782054], [1.570793, 1.535659, 11.246115], [9.495469, -0.512271, 10.553111], [1.593952, 4.340665, 9.744331], [9.452365, 2.273404, 9.04264], [1.574876, 0.144299, 8.488016], [0.06253, 5.036973, 7.677763], [1.516215, 2.92754, 6.750968], [9.372615, 0.661723, 6.480412], [2.721473, 5.223133, 5.278356], [6.100205, 3.696569, 15.776808], [4.539357, 1.524809, 16.322596], [6.075672, -0.51481, 17.050158], [4.520561, 4.383322, 17.796179], [6.105313, 2.270494, 18.473263], [4.538983, 0.165847, 19.172423], [6.110539, -1.933849, 19.890636], [4.531225, 6.045171, 0.339911], [6.118325, 3.939155, 1.038812], [4.551151, 1.85401, 1.761956], [6.128064, -0.286027, 2.418576], [4.509026, 4.629699, 3.143912], [6.141918, 2.560195, 3.888693], [4.561059, 0.409475, 4.43144], [4.376726, -1.195384, 15.007107], [4.624363, 3.190049, 13.795748], [3.078149, 0.948396, 13.590246], [4.853824, -1.222739, 12.592904], [3.153399, 3.674488, 11.786601], [4.720272, 1.536045, 11.262257], [3.180189, -0.508749, 10.57231], [4.743095, 4.351367, 9.76595], [3.14949, 2.271812, 9.056729], [4.719971, 0.150831, 8.506851], [3.177438, 5.046985, 7.74464], [4.662856, 2.922133, 6.798759], [3.099702, 0.697898, 6.475344], [6.114942, 5.164213, 5.279401], [9.248597, 3.671555, 15.776611], [7.68667, 1.524803, 16.324863], [9.225038, -0.517329, 17.053716], [7.671611, 4.384536, 17.796159], [9.259397, 2.260209, 18.476825], [7.684493, 0.167984, 19.16429], [9.264733, -1.929237, 19.874584], [7.69211, 6.049386, 0.326129], [9.278533, 3.929873, 1.051961], [7.697713, 1.850579, 1.746804], [9.285305, -0.276146, 2.405061], [7.710675, 4.629448, 3.085771], [9.297847, 2.562683, 3.955008], [7.742, 0.431247, 4.419225], [7.563201, -1.19796, 15.021058], [7.781951, 3.166678, 13.794179], [6.207062, 0.926487, 14.028767], [8.01115, -1.217123, 12.57106], [6.313636, 3.654654, 11.800381], [7.884826, 1.528442, 11.256719], [6.341362, -0.505164, 10.614417], [7.904367, 4.342765, 9.759147], [6.299226, 2.273326, 9.079913], [7.864894, 0.136479, 8.506755], [6.31646, 5.102925, 7.898078], [7.84789, 2.905364, 6.804787], [6.227719, 0.769854, 6.475438], [9.307736, 5.193276, 5.18945]]}}, {"cell": "Σ5(210) tilt boundary with one Sb", "site": "in place of one Mo, 0.2 Å from site 4, 12 neighbours at 2.62–3.31 Å and the next at 3.87", "energy_from_the_grain_eV": -1.241, "k_mesh": [4, 5, 2], "energy_eV": -418791.3438330001, "stress_GPa": [[1.2851, -0.0091, 0.4524], [-0.0091, 1.8799, -0.1748], [0.4524, -0.1748, -2.2665]], "total_site_moment_bohr_magnetons": 0.0, "start_made_by": "relaxation in the learned potential PET-OMat", "start_angstrom": {"symbols": ["Mo", "Mo", "Mo", "Mo", "Mo", "Mo", "Mo", "Mo", "Mo", "Mo", "Mo", "Mo", "Mo", "Mo", "Mo", "Mo", "Mo", "Mo", "Mo", "Mo", "Mo", "Mo", "Mo", "Mo", "Sb", "Mo", "Mo", "Mo", "Mo", "Mo", "Mo", "Mo", "Mo", "Mo", "Mo", "Mo", "Mo", "Mo", "Mo", "Mo", "Mo", "Mo", "Mo", "Mo", "Mo", "Mo", "Mo", "Mo", "Mo", "Mo", "Mo", "Mo", "Mo", "Mo", "Mo", "Mo", "Mo", "Mo", "Mo", "Mo", "Mo", "Mo", "Mo", "Mo", "Mo", "Mo", "Mo", "Mo", "Mo", "Mo", "Mo", "Mo", "Mo", "Mo", "Mo", "Mo", "Mo", "Mo", "Mo", "Mo", "Mo", "Mo", "Mo", "Mo"], "cell": [[9.4533, 0.0, 0.0], [0.0, 7.046074, 0.0], [0.0, -3.053299, 20.233088]], "positions": [[2.991492, 3.581237, 15.830016], [1.434507, 1.424122, 16.316132], [2.976015, -0.623194, 17.093181], [1.414775, 4.2853, 17.831526], [2.997664, 2.151834, 18.492827], [1.423784, 0.058614, 19.189224], [2.99475, -2.051543, 19.912806], [1.419599, 5.919126, 0.359848], [3.003923, 3.815692, 1.073396], [1.423895, 1.716483, 1.768907], [2.992692, -0.407058, 2.451271], [1.410744, 4.500919, 3.170665], [3.012067, 2.450773, 3.937535], [1.417406, 0.300983, 4.470546], [1.335014, -1.209609, 15.035338], [1.478881, 3.317151, 13.813567], [9.36039, 1.060163, 13.570949], [1.586301, -1.056007, 12.61273], [9.414082, 3.842897, 11.823012], [1.525218, 1.713334, 11.261755], [9.420615, -0.332924, 10.601936], [1.561235, 4.510685, 9.798088], [9.402858, 2.445338, 9.073678], [1.550616, 0.336754, 8.548072], [0.005618, 5.12237, 7.661948], [1.52108, 2.972821, 6.211942], [9.358094, 0.745635, 6.500396], [2.898258, 5.150587, 5.277414], [6.140104, 3.581237, 15.830016], [4.584474, 1.423539, 16.319289], [6.126818, -0.623194, 17.093181], [4.565925, 4.285556, 17.83308], [6.14729, 2.151834, 18.492827], [4.573268, 0.060593, 19.195349], [6.142086, -2.051543, 19.912806], [4.568418, 5.916078, 0.367751], [6.142612, 3.815692, 1.073396], [4.572477, 1.717315, 1.776797], [6.139157, -0.407058, 2.451271], [4.551417, 4.498125, 3.210255], [6.156881, 2.450773, 3.937535], [4.565798, 0.29888, 4.48638], [4.490074, -1.209435, 15.033423], [4.631444, 3.307272, 13.821535], [3.058118, 1.067404, 13.612118], [4.732268, -1.05837, 12.602583], [3.117824, 3.825764, 11.813066], [4.676208, 1.706032, 11.252573], [3.122919, -0.348245, 10.589553], [4.693965, 4.509052, 9.770181], [3.0975, 2.444673, 9.046208], [4.687432, 0.323288, 8.522715], [3.217453, 5.196294, 7.75957], [4.63374, 3.040432, 6.798458], [3.052551, 0.743595, 6.48777], [6.08189, 5.150587, 5.277414], [9.292448, 3.578794, 15.833598], [7.73444, 1.424122, 16.316132], [9.278067, -0.620857, 17.093529], [7.717074, 4.2853, 17.831526], [9.299127, 2.149944, 18.493599], [7.722752, 0.058614, 19.189224], [9.295068, -2.049493, 19.898102], [7.717236, 5.919126, 0.359848], [9.299918, 3.814579, 1.069696], [7.721058, 1.716483, 1.768907], [9.292575, -0.398752, 2.42286], [7.692089, 4.500919, 3.170665], [9.311124, 2.434379, 3.911115], [7.714189, 0.300983, 4.470546], [7.645134, -1.209609, 15.035338], [7.784006, 3.317151, 13.813567], [6.209361, 1.067404, 13.612118], [7.878234, -1.056007, 12.61273], [6.25704, 3.825764, 11.813066], [7.827197, 1.713334, 11.261755], [6.265011, -0.348245, 10.589553], [7.826694, 4.510685, 9.798088], [6.254916, 2.444673, 9.046208], [7.824247, 0.336754, 8.548072], [6.247083, 5.196294, 7.75957], [7.746399, 2.972821, 6.211942], [6.210336, 0.743595, 6.48777], [9.216724, 5.18704, 5.082646]]}, "relaxed_by_dft_angstrom": {"symbols": ["Mo", "Mo", "Mo", "Mo", "Mo", "Mo", "Mo", "Mo", "Mo", "Mo", "Mo", "Mo", "Mo", "Mo", "Mo", "Mo", "Mo", "Mo", "Mo", "Mo", "Mo", "Mo", "Mo", "Mo", "Sb", "Mo", "Mo", "Mo", "Mo", "Mo", "Mo", "Mo", "Mo", "Mo", "Mo", "Mo", "Mo", "Mo", "Mo", "Mo", "Mo", "Mo", "Mo", "Mo", "Mo", "Mo", "Mo", "Mo", "Mo", "Mo", "Mo", "Mo", "Mo", "Mo", "Mo", "Mo", "Mo", "Mo", "Mo", "Mo", "Mo", "Mo", "Mo", "Mo", "Mo", "Mo", "Mo", "Mo", "Mo", "Mo", "Mo", "Mo", "Mo", "Mo", "Mo", "Mo", "Mo", "Mo", "Mo", "Mo", "Mo", "Mo", "Mo", "Mo"], "cell": [[9.4533, 0.0, 0.0], [0.0, 7.046074, 0.0], [0.0, -3.053299, 20.233088]], "positions": [[2.973156, 3.558559, 15.834436], [1.418612, 1.405591, 16.312875], [2.932186, -0.642696, 17.09328], [1.389263, 4.270477, 17.835027], [2.976782, 2.133032, 18.490909], [1.405493, 0.040837, 19.184761], [2.976516, -2.068411, 19.904156], [1.402168, 5.900949, 0.358868], [2.98411, 3.793229, 1.072787], [1.407109, 1.690302, 1.767577], [2.987637, -0.423477, 2.442838], [1.407085, 4.474759, 3.171825], [2.990003, 2.404066, 3.929655], [1.422906, 0.251273, 4.488604], [1.244352, -1.219153, 15.025067], [1.501834, 3.321312, 13.82443], [9.376076, 1.074846, 13.55747], [1.648698, -1.031354, 12.604165], [9.442196, 3.872866, 11.847687], [1.549684, 1.745385, 11.269383], [9.455725, -0.332454, 10.585926], [1.599509, 4.538204, 9.805281], [9.431576, 2.473963, 9.115438], [1.558611, 0.371389, 8.546179], [-0.014863, 5.134214, 7.681651], [1.520068, 3.012629, 6.149115], [9.364433, 0.847525, 6.501106], [2.976063, 5.137927, 5.219711], [6.124359, 3.568378, 15.831156], [4.566072, 1.408974, 16.314129], [6.083174, -0.639967, 17.09028], [4.53979, 4.270161, 17.838018], [6.127438, 2.134903, 18.488835], [4.553904, 0.045312, 19.188703], [6.12063, -2.069899, 19.905803], [4.553901, 5.897075, 0.36624], [6.126056, 3.793585, 1.072207], [4.561072, 1.694476, 1.771721], [6.134937, -0.426111, 2.450613], [4.561704, 4.475251, 3.197746], [6.155834, 2.412854, 3.934839], [4.572651, 0.277955, 4.49305], [4.39553, -1.222653, 15.037997], [4.643094, 3.306997, 13.828303], [3.072081, 1.070954, 13.602162], [4.794457, -1.034195, 12.616406], [3.146503, 3.854398, 11.818642], [4.702455, 1.729493, 11.257392], [3.16382, -0.324843, 10.593424], [4.723359, 4.537022, 9.768028], [3.121273, 2.471263, 9.047961], [4.702185, 0.333337, 8.536808], [3.241152, 5.229356, 7.728956], [4.649875, 3.072647, 6.816046], [3.061146, 0.774165, 6.50174], [6.062374, 5.14775, 5.271126], [9.277881, 3.556658, 15.837614], [7.716232, 1.410956, 16.309575], [9.238035, -0.636784, 17.093069], [7.690657, 4.271465, 17.833649], [9.277659, 2.133631, 18.493579], [7.702323, 0.042163, 19.185378], [9.274793, -2.068179, 19.88777], [7.702152, 5.901629, 0.35975], [9.28065, 3.793505, 1.067869], [7.708647, 1.691256, 1.769387], [9.285526, -0.413132, 2.413272], [7.706619, 4.47706, 3.172292], [9.298483, 2.396477, 3.898265], [7.728712, 0.247493, 4.489458], [7.572975, -1.21099, 15.037852], [7.794154, 3.334587, 13.829155], [6.220547, 1.082021, 13.62499], [7.939986, -1.028215, 12.613742], [6.278611, 3.84891, 11.82763], [7.859924, 1.745708, 11.281495], [6.292871, -0.320112, 10.607739], [7.84697, 4.541773, 9.837807], [6.277096, 2.457062, 9.056067], [7.832526, 0.381506, 8.558998], [6.288617, 5.227168, 7.785266], [7.721786, 3.02432, 6.1323], [6.203268, 0.762578, 6.498156], [9.275716, 5.199505, 5.066915]]}}, {"cell": "Σ5(210) tilt boundary with one Sb", "site": "in place of one Mo, 0.2 Å from site 7, 14 neighbours at 2.76–3.40 Å and the next at 4.12", "energy_from_the_grain_eV": -0.812, "k_mesh": [4, 5, 2], "energy_eV": -418790.9699251973, "stress_GPa": [[1.7124, 0.11, -0.001], [0.11, 1.9105, 0.3542], [-0.001, 0.3542, -1.0302]], "total_site_moment_bohr_magnetons": 0.0, "start_made_by": "relaxation in the learned potential PET-OMat", "start_angstrom": {"symbols": ["Mo", "Mo", "Mo", "Mo", "Mo", "Mo", "Mo", "Mo", "Mo", "Mo", "Mo", "Mo", "Sb", "Mo", "Mo", "Mo", "Mo", "Mo", "Mo", "Mo", "Mo", "Mo", "Mo", "Mo", "Mo", "Mo", "Mo", "Mo", "Mo", "Mo", "Mo", "Mo", "Mo", "Mo", "Mo", "Mo", "Mo", "Mo", "Mo", "Mo", "Mo", "Mo", "Mo", "Mo", "Mo", "Mo", "Mo", "Mo", "Mo", "Mo", "Mo", "Mo", "Mo", "Mo", "Mo", "Mo", "Mo", "Mo", "Mo", "Mo", "Mo", "Mo", "Mo", "Mo", "Mo", "Mo", "Mo", "Mo", "Mo", "Mo", "Mo", "Mo", "Mo", "Mo", "Mo", "Mo", "Mo", "Mo", "Mo", "Mo", "Mo", "Mo", "Mo", "Mo"], "cell": [[9.4533, 0.0, 0.0], [0.0, 7.046074, 0.0], [0.0, -3.053299, 20.233088]], "positions": [[2.955593, 3.600322, 15.807965], [1.396113, 1.446201, 16.307273], [2.91628, -0.58779, 17.065834], [1.368756, 4.324722, 17.811139], [2.953415, 2.187878, 18.49102], [1.376417, 0.101017, 19.170547], [2.947696, -1.998103, 19.896568], [1.367868, 5.977625, 0.333647], [2.953598, 3.877676, 1.057041], [1.377936, 1.770904, 1.764931], [2.947152, -0.359335, 2.417675], [1.313287, 4.599154, 3.12849], [2.977639, 2.587385, 4.177894], [1.366881, 0.312412, 4.464203], [1.225125, -1.211801, 15.00615], [1.499648, 3.266984, 13.794024], [9.393223, 1.022504, 13.596921], [1.708083, -1.123145, 12.586047], [9.481091, 3.764464, 11.784093], [1.593269, 1.631967, 11.245046], [9.505905, -0.42275, 10.561397], [1.627854, 4.438046, 9.745803], [9.47266, 2.371425, 9.048894], [1.604797, 0.237064, 8.508153], [0.122422, 5.135958, 7.709041], [1.504694, 3.022782, 6.821984], [9.38327, 0.734413, 6.482814], [2.814657, 5.210969, 5.242223], [6.108053, 3.603708, 15.805677], [4.549226, 1.445648, 16.307033], [6.068549, -0.591359, 17.071181], [4.51735, 4.324441, 17.810876], [6.104902, 2.194175, 18.479744], [4.533427, 0.100618, 19.170418], [6.095831, -2.001652, 19.904637], [4.529356, 5.976269, 0.334218], [6.1094, 3.867366, 1.055903], [4.535991, 1.768571, 1.763433], [6.105953, -0.362669, 2.438774], [4.530042, 4.596426, 3.130118], [6.143504, 2.507449, 3.914765], [4.563013, 0.3076, 4.465476], [4.375434, -1.212313, 15.004354], [4.651396, 3.265719, 13.793688], [3.091429, 1.021485, 13.607763], [4.864436, -1.12357, 12.584431], [3.179708, 3.765676, 11.789246], [4.747766, 1.631446, 11.243373], [3.20526, -0.426413, 10.566672], [4.778888, 4.438022, 9.742662], [3.170492, 2.366517, 9.068289], [4.750466, 0.233536, 8.505631], [3.273174, 5.128773, 7.717445], [4.698737, 3.013354, 6.821674], [3.078037, 0.693861, 6.490459], [5.972255, 5.169772, 5.243167], [9.256661, 3.603822, 15.806033], [7.699395, 1.443522, 16.305149], [9.217409, -0.591274, 17.0718], [7.669681, 4.317876, 17.803159], [9.255178, 2.194399, 18.479864], [7.681766, 0.099259, 19.177848], [9.252807, -2.001441, 19.905341], [7.675191, 5.973992, 0.353037], [9.252929, 3.868424, 1.056649], [7.682773, 1.782536, 1.771663], [9.241871, -0.36246, 2.44179], [7.649789, 4.558505, 3.186499], [9.258288, 2.514016, 3.917093], [7.688362, 0.353054, 4.477166], [7.526019, -1.208862, 15.000316], [7.802321, 3.268577, 13.792559], [6.242592, 1.022537, 13.598668], [8.011285, -1.125933, 12.578776], [6.330791, 3.763878, 11.784132], [7.896732, 1.631863, 11.243365], [6.357781, -0.423785, 10.559208], [7.928554, 4.433853, 9.730762], [6.321319, 2.372022, 9.048761], [7.904553, 0.244241, 8.497802], [6.429098, 5.134204, 7.69667], [7.823668, 2.971897, 6.675541], [6.220118, 0.737729, 6.485196], [9.116839, 5.176567, 5.254999]]}, "relaxed_by_dft_angstrom": {"symbols": ["Mo", "Mo", "Mo", "Mo", "Mo", "Mo", "Mo", "Mo", "Mo", "Mo", "Mo", "Mo", "Sb", "Mo", "Mo", "Mo", "Mo", "Mo", "Mo", "Mo", "Mo", "Mo", "Mo", "Mo", "Mo", "Mo", "Mo", "Mo", "Mo", "Mo", "Mo", "Mo", "Mo", "Mo", "Mo", "Mo", "Mo", "Mo", "Mo", "Mo", "Mo", "Mo", "Mo", "Mo", "Mo", "Mo", "Mo", "Mo", "Mo", "Mo", "Mo", "Mo", "Mo", "Mo", "Mo", "Mo", "Mo", "Mo", "Mo", "Mo", "Mo", "Mo", "Mo", "Mo", "Mo", "Mo", "Mo", "Mo", "Mo", "Mo", "Mo", "Mo", "Mo", "Mo", "Mo", "Mo", "Mo", "Mo", "Mo", "Mo", "Mo", "Mo", "Mo", "Mo"], "cell": [[9.4533, 0.0, 0.0], [0.0, 7.046074, 0.0], [0.0, -3.053299, 20.233088]], "positions": [[2.951611, 3.60283, 15.806304], [1.388938, 1.445867, 16.302748], [2.903485, -0.589097, 17.060968], [1.356797, 4.318145, 17.812375], [2.938331, 2.181109, 18.488632], [1.361451, 0.092685, 19.168614], [2.931362, -2.009939, 19.885723], [1.353076, 5.965372, 0.339046], [2.932665, 3.852449, 1.067376], [1.349584, 1.751094, 1.760502], [2.935788, -0.363107, 2.420427], [1.30275, 4.576421, 3.127783], [2.962019, 2.547895, 4.185718], [1.368035, 0.280215, 4.469808], [1.212453, -1.217097, 15.002569], [1.506993, 3.265181, 13.792026], [9.396505, 1.029777, 13.608937], [1.724074, -1.112049, 12.589976], [9.496371, 3.778757, 11.782369], [1.614906, 1.644482, 11.246588], [9.528494, -0.404968, 10.565415], [1.653081, 4.454355, 9.752067], [9.490302, 2.388813, 9.043218], [1.62162, 0.256459, 8.518938], [0.14747, 5.170504, 7.718211], [1.552317, 3.055641, 6.843228], [9.383853, 0.76211, 6.470239], [2.803975, 5.198522, 5.229069], [6.105088, 3.602498, 15.807308], [4.542288, 1.443817, 16.304024], [6.053671, -0.595485, 17.076291], [4.502002, 4.318485, 17.810782], [6.089699, 2.185899, 18.481515], [4.515707, 0.091679, 19.169789], [6.0801, -2.012432, 19.89895], [4.513323, 5.966053, 0.335718], [6.094626, 3.855443, 1.05733], [4.525284, 1.749368, 1.761333], [6.095094, -0.36701, 2.436893], [4.507174, 4.578441, 3.120815], [6.111587, 2.492008, 3.930079], [4.554235, 0.268075, 4.473219], [4.368588, -1.21813, 14.999253], [4.663524, 3.263575, 13.792234], [3.094739, 1.024239, 13.621987], [4.88056, -1.115088, 12.583368], [3.196216, 3.776572, 11.792967], [4.768176, 1.641835, 11.243907], [3.226781, -0.41513, 10.567624], [4.802033, 4.44961, 9.737982], [3.192631, 2.383935, 9.06657], [4.770127, 0.243175, 8.508421], [3.289224, 5.164424, 7.717352], [4.739991, 3.031123, 6.828483], [3.0782, 0.72849, 6.497853], [5.964406, 5.162768, 5.242901], [9.253096, 3.601689, 15.808986], [7.694196, 1.435196, 16.292855], [9.207711, -0.596408, 17.075734], [7.655986, 4.312895, 17.806604], [9.241361, 2.18643, 18.482372], [7.665019, 0.096093, 19.175454], [9.234699, -2.01257, 19.901867], [7.65865, 5.962278, 0.355566], [9.228986, 3.855816, 1.056746], [7.661769, 1.768177, 1.768293], [9.223826, -0.373506, 2.439435], [7.63703, 4.540426, 3.196329], [9.240942, 2.502755, 3.932264], [7.680792, 0.329484, 4.473642], [7.51719, -1.20555, 14.996871], [7.811394, 3.280521, 13.793634], [6.246881, 1.030602, 13.592156], [8.024549, -1.10992, 12.583705], [6.347839, 3.777707, 11.782003], [7.914881, 1.647624, 11.242792], [6.377466, -0.411003, 10.555388], [7.953102, 4.450262, 9.723471], [6.344198, 2.383634, 9.040064], [7.923036, 0.267056, 8.493841], [6.463978, 5.146435, 7.683934], [7.855541, 2.975737, 6.630548], [6.229841, 0.745638, 6.485131], [9.09384, 5.16626, 5.264264]]}}], "run_times": ["r²SCAN equation of state in the DFT code (1 atoms): 13 s on 16 vCPUs (Intel Xeon).", "vibrations with the learned potential PET-OMat (128 atoms): 84 s on 16 vCPUs (AMD EPYC).", "search for sites, and vibrations, with the learned potential PET-OMat, 4 runs (84 to 128 atoms): 113 to 205 s each on 16 vCPUs (AMD EPYC).", "r²SCAN relaxation, 10 runs (84 to 128 atoms): 46 to 1,100 s each on 16 vCPUs (AMD EPYC, Intel Xeon).", "search for the boundary's structure with the learned potential PET-OMat, 3 runs (84 to 108 atoms): 34 to 50 s each on 16 vCPUs (AMD EPYC).", "r²SCAN relaxation, 4 runs (96 atoms): 144 to 653 s each on 60 vCPUs (AMD EPYC)."]}